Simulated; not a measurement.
{"material": "Cu in hcp Co at 600 K", "family": "solutes at the grain boundaries of liners, plugs and other chip metals", "design": {"metal": "hcp Co", "solute": "Cu", "kelvin": 600}, "subject": "A solute's segregation to high-angle grain boundaries of a metal", "method": "The DFT code: r²SCAN with PAW at 420 eV and Gaussian smearing of 0.2 eV, extrapolated to none, with spin where the host is Co, and a starting spin on solutes that may keep one. One solute lies in a crystal of 96 to 128 atoms, or at one of three high-angle boundaries in a periodic bicrystal of 80 to 112. The learned potential PET-OMat (or PET-MAD, for Ti, and for O and F in Co, Mo and W) picks up to four sites at each, and DFT relaxes them. The boundaries' widths, the harmonic vibrations and the thermal expansion come from such a potential. White and Coghlan's isotherm combines the sites. Each energy is corrected, from DFT's stress, for the strain that the cell would release if the grain could swell or the boundary widen. The boundary's stiffness is the potential's.", "check_against_measurements": {"summary": "No usable free energy of one solute was found measured in any of these metals, so the checks are on others. On fourteen pairs in Cu, Ni, Al, Pt and Nb, the change between two solutes was 0.28 eV off, against 0.46 for predicting no change, and on ten in Fe it was 0.55 against 0.35, mostly since P and S were 1.1 and 0.7 eV too strong, with nearly every large change in the right direction. The measured values were about 0.6 of ours, so the error grows with the strength. Four pairs in hcp metals were checked, which is too few for a verdict. Ca and Y in Mg (−0.37 and −0.25 eV) were near the −0.32 and −0.27 that we derived from single boundaries' profiles (Mouhib 2024, whose own value from the peak is about −0.16, and Robson 2016). Co and Cr in Zr were too strong by 1.2 and 0.5 eV, against tracer diffusion's −0.07 and 0 (Corvalán Moya 2007), and the cause is unchecked. In an as-grown Ru film, which needn't be at equilibrium, one impurity that segregates in our calculation wasn't enriched at the boundaries (Wang and co-workers). Nothing checks the deepest site or the added volume, and the clean boundaries' energies, which the reports print, failed a check against hot metals, by threefold in W and Mo.", "properties": {"free energy of segregation to the boundaries": {"bar": "unchecked", "least_change_taken_as_resolved": "0.7 eV"}}, "failed": {"a clean boundary's energy": "an error in a change of 0.60 in the logarithm, against a bar of 0.30 and 0.50 for predicting no change"}}, "limits": "Three ordered boundaries stand for a polycrystal's. The sites fill independently, so solutes neither attract nor repel one another, beyond their own images 5 to 10 Å away. Whether the solute would dissolve or precipitate isn't tested. A site is set aside if the boundary rebuilds around it and stays so without the solute. In the small cell one grain can slide about 1 Å towards a solute. Such sites are kept, and their number is rough. A solute with no preference comes out near −0.05 eV, since the sites that are counted can make several monolayers. The boundaries in Ti, hcp Co and Au include twins or other boundaries of low energy, since some that are more general rebuild in the potential. r²SCAN in the DFT code gives hcp Co a fault of −75 mJ/m², against a measured 27 (Korner 1983), and magnetises Pd, which is held nonmagnetic here. The causes are unchecked. A solute with spin starts from one state in each cell, and no lower one is sought. In test cells of non-magnetic metals, of which only Cu's had a grain boundary, other starts lowered none by more than 0.13 eV, except Co in Au (0.7 eV). At the twist boundaries of Ti and hcp Co, the k-mesh lacks some of the cell's symmetry along its long axis, which the DFT code may warn of. The effect wasn't measured.", "values": [{"property": "volume that one dissolved atom adds", "value": 1.221, "unit": "Å³"}, {"property": "free energy of segregation to the boundaries", "value": -0.016, "unit": "eV"}, {"property": "segregation energy at the deepest site that was calculated", "value": -0.033, "unit": "eV"}], "free_energy_of_segregation_eV_by_kelvin": {"400": -0.006, "500": -0.011, "600": -0.016, "700": -0.022, "800": -0.028, "900": -0.034}, "report": "Co is hcp here, with a = 2.471 Å, c = 4.017 Å and a bulk modulus of 233 GPa, and is ferromagnetic, with 1.88 µB an atom.\nIn the grain, Cu (in place of one Co, 12 neighbours at 2.47–2.48 Å and the next at 3.50) changes the volume by +1.22 Å³, or +11% of one Co atom's. The learned potential PET-OMat relaxed that cell, and r²SCAN relaxed it further.\nThe energy to move one Cu from the grain to each site, without vibrations, so that a negative one attracts it. The learned potential PET-OMat picked and first relaxed these sites, and r²SCAN in the DFT code relaxed them further wherever its forces asked for that. A site's number names a place in that clean boundary, and is the same for every solute in this metal. Its count can take in other sites that are nearly alike.\n  (11-22) twin, clean 0.46 J/m² at 0 K:\n    +0.01 eV, counted as 9.9 sites/nm² (in place of one Co, 0.0 Å from site 3, with like sites only 2.48 Å apart, 12 neighbours at 2.49–2.55 Å and the next at 3.45)\n    +0.02 eV, counted as 49.5 sites/nm² (in place of one Co, 0.0 Å from site 4, with like sites only 2.47 Å apart, 12 neighbours at 2.46–2.50 Å and the next at 3.48)\n    +0.02 eV, counted as 19.8 sites/nm² (in place of one Co, 0.0 Å from site 1, with like sites only 2.31 Å apart, 11 neighbours at 2.35–2.53 Å and the next at 3.38)\n    Sites set aside, since the metal stayed rebuilt in the potential once the solute was gone: 1.\n  (10-13) twin, clean 0.31 J/m² at 0 K:\n    -0.03 eV, counted as 5.3 sites/nm² (in place of one Co, 0.0 Å from site 4, with like sites only 2.47 Å apart, 12 neighbours at 2.49–2.54 Å and the next at 3.50)\n    +0.02 eV, counted as 10.7 sites/nm² (in place of one Co, 0.0 Å from site 5, with like sites only 2.47 Å apart, 12 neighbours at 2.43–2.48 Å and the next at 3.46)\n    +0.05 eV, counted as 10.7 sites/nm² (in place of one Co, 0.0 Å from site 1, with like sites only 2.33 Å apart, 11 neighbours at 2.37–2.49 Å and the next at 3.38)\n  Σ7(0001) twist, clean 0.39 J/m² at 0 K:\n    +0.12 eV, counted as 16.2 sites/nm² (in place of one Co, 0.2 Å from site 1, with like sites only 2.26 Å apart, 10 neighbours at 2.28–2.53 Å and the next at 3.01)\n    +0.13 eV, counted as 5.4 sites/nm² (in place of one Co, 0.1 Å from site 3, 12 neighbours at 2.43–2.51 Å and the next at 3.50)\n    +0.15 eV, counted as 16.2 sites/nm² (in place of one Co, 0.1 Å from site 2, with like sites only 2.35 Å apart, 12 neighbours at 2.35–2.74 Å and the next at 3.18)\n    Sites set aside, since the metal stayed rebuilt in the potential once the solute was gone: 1.\nTo the three boundaries together, at 600 K and a quarter of a monolayer, the free energy of segregation is -0.02 eV. It would be -0.03 without the vibrations and thermal expansion, which are the learned potential's, on the structures that it relaxed.", "cells": [{"cell": "clean grain", "dft_version": "0.2.0", "k_mesh": [7, 7, 5], "energy_eV": -492626.2541884353, "stress_GPa": [[-0.0817, 0.0, -0.0], [0.0, -0.0817, -0.0], [-0.0, -0.0, -0.3744]], "total_site_moment_bohr_magnetons": 180.86, "start_made_by": "the ideal lattice", "start_angstrom": {"symbols": ["Co", "Co", "Co", "Co", "Co", "Co", "Co", "Co", "Co", "Co", "Co", "Co", "Co", "Co", "Co", "Co", "Co", "Co", "Co", "Co", "Co", "Co", "Co", "Co", "Co", "Co", "Co", "Co", "Co", "Co", "Co", "Co", "Co", "Co", "Co", "Co", "Co", "Co", "Co", "Co", "Co", "Co", "Co", "Co", "Co", "Co", "Co", "Co", "Co", "Co", "Co", "Co", "Co", "Co", "Co", "Co", "Co", "Co", "Co", "Co", "Co", "Co", "Co", "Co", "Co", "Co", "Co", "Co", "Co", "Co", "Co", "Co", "Co", "Co", "Co", "Co", "Co", "Co", "Co", "Co", "Co", "Co", "Co", "Co", "Co", "Co", "Co", "Co", "Co", "Co", "Co", "Co", "Co", "Co", "Co", "Co"], "cell": [[9.8848, 0.0, 0.0], [-4.9424, 8.560488, 0.0], [0.0, 0.0, 12.0507]], "positions": [[0.0, 0.0, 0.0], [0.0, 1.426748, 2.00845], [0.0, 0.0, 4.0169], [0.0, 1.426748, 6.02535], [0.0, 0.0, 8.0338], [0.0, 1.426748, 10.04225], [-1.2356, 2.140122, 0.0], [-1.2356, 3.56687, 2.00845], [-1.2356, 2.140122, 4.0169], [-1.2356, 3.56687, 6.02535], [-1.2356, 2.140122, 8.0338], [-1.2356, 3.56687, 10.04225], [-2.4712, 4.280244, 0.0], [-2.4712, 5.706992, 2.00845], [-2.4712, 4.280244, 4.0169], [-2.4712, 5.706992, 6.02535], [-2.4712, 4.280244, 8.0338], [-2.4712, 5.706992, 10.04225], [-3.7068, 6.420366, 0.0], [-3.7068, 7.847114, 2.00845], [-3.7068, 6.420366, 4.0169], [-3.7068, 7.847114, 6.02535], [-3.7068, 6.420366, 8.0338], [-3.7068, 7.847114, 10.04225], [2.4712, 0.0, 0.0], [2.4712, 1.426748, 2.00845], [2.4712, 0.0, 4.0169], [2.4712, 1.426748, 6.02535], [2.4712, 0.0, 8.0338], [2.4712, 1.426748, 10.04225], [1.2356, 2.140122, 0.0], [1.2356, 3.56687, 2.00845], [1.2356, 2.140122, 4.0169], [1.2356, 3.56687, 6.02535], [1.2356, 2.140122, 8.0338], [1.2356, 3.56687, 10.04225], [0.0, 4.280244, 0.0], [0.0, 5.706992, 2.00845], [0.0, 4.280244, 4.0169], [0.0, 5.706992, 6.02535], [0.0, 4.280244, 8.0338], [0.0, 5.706992, 10.04225], [-1.2356, 6.420366, 0.0], [-1.2356, 7.847114, 2.00845], [-1.2356, 6.420366, 4.0169], [-1.2356, 7.847114, 6.02535], [-1.2356, 6.420366, 8.0338], [-1.2356, 7.847114, 10.04225], [4.9424, 0.0, 0.0], [4.9424, 1.426748, 2.00845], [4.9424, 0.0, 4.0169], [4.9424, 1.426748, 6.02535], [4.9424, 0.0, 8.0338], [4.9424, 1.426748, 10.04225], [3.7068, 2.140122, 0.0], [3.7068, 3.56687, 2.00845], [3.7068, 2.140122, 4.0169], [3.7068, 3.56687, 6.02535], [3.7068, 2.140122, 8.0338], [3.7068, 3.56687, 10.04225], [2.4712, 4.280244, 0.0], [2.4712, 5.706992, 2.00845], [2.4712, 4.280244, 4.0169], [2.4712, 5.706992, 6.02535], [2.4712, 4.280244, 8.0338], [2.4712, 5.706992, 10.04225], [1.2356, 6.420366, 0.0], [1.2356, 7.847114, 2.00845], [1.2356, 6.420366, 4.0169], [1.2356, 7.847114, 6.02535], [1.2356, 6.420366, 8.0338], [1.2356, 7.847114, 10.04225], [7.4136, 0.0, 0.0], [7.4136, 1.426748, 2.00845], [7.4136, 0.0, 4.0169], [7.4136, 1.426748, 6.02535], [7.4136, 0.0, 8.0338], [7.4136, 1.426748, 10.04225], [6.178, 2.140122, 0.0], [6.178, 3.56687, 2.00845], [6.178, 2.140122, 4.0169], [6.178, 3.56687, 6.02535], [6.178, 2.140122, 8.0338], [6.178, 3.56687, 10.04225], [4.9424, 4.280244, 0.0], [4.9424, 5.706992, 2.00845], [4.9424, 4.280244, 4.0169], [4.9424, 5.706992, 6.02535], [4.9424, 4.280244, 8.0338], [4.9424, 5.706992, 10.04225], [3.7068, 6.420366, 0.0], [3.7068, 7.847114, 2.00845], [3.7068, 6.420366, 4.0169], [3.7068, 7.847114, 6.02535], [3.7068, 6.420366, 8.0338], [3.7068, 7.847114, 10.04225]]}, "relaxed_by_dft_angstrom": {"symbols": ["Co", "Co", "Co", "Co", "Co", "Co", "Co", "Co", "Co", "Co", "Co", "Co", "Co", "Co", "Co", "Co", "Co", "Co", "Co", "Co", "Co", "Co", "Co", "Co", "Co", "Co", "Co", "Co", "Co", "Co", "Co", "Co", "Co", "Co", "Co", "Co", "Co", "Co", "Co", "Co", "Co", "Co", "Co", "Co", "Co", "Co", "Co", "Co", "Co", "Co", "Co", "Co", "Co", "Co", "Co", "Co", "Co", "Co", "Co", "Co", "Co", "Co", "Co", "Co", "Co", "Co", "Co", "Co", "Co", "Co", "Co", "Co", "Co", "Co", "Co", "Co", "Co", "Co", "Co", "Co", "Co", "Co", "Co", "Co", "Co", "Co", "Co", "Co", "Co", "Co", "Co", "Co", "Co", "Co", "Co", "Co"], "cell": [[9.8848, 0.0, 0.0], [-4.9424, 8.560488, 0.0], [0.0, 0.0, 12.0507]], "positions": [[-0.0, 0.0, -0.0], [-0.0, 1.426748, 2.00845], [-0.0, 0.0, 4.0169], [-0.0, 1.426748, 6.02535], [-0.0, 0.0, 8.0338], [-0.0, 1.426748, 10.04225], [-1.2356, 2.140122, -0.0], [-1.2356, 3.56687, 2.00845], [-1.2356, 2.140122, 4.0169], [-1.2356, 3.56687, 6.02535], [-1.2356, 2.140122, 8.0338], [-1.2356, 3.56687, 10.04225], [-2.4712, 4.280244, -0.0], [-2.4712, 5.706992, 2.00845], [-2.4712, 4.280244, 4.0169], [-2.4712, 5.706992, 6.02535], [-2.4712, 4.280244, 8.0338], [-2.4712, 5.706992, 10.04225], [-3.7068, 6.420366, -0.0], [-3.7068, 7.847114, 2.00845], [-3.7068, 6.420366, 4.0169], [-3.7068, 7.847114, 6.02535], [-3.7068, 6.420366, 8.0338], [-3.7068, 7.847114, 10.04225], [2.4712, 0.0, -0.0], [2.4712, 1.426748, 2.00845], [2.4712, 0.0, 4.0169], [2.4712, 1.426748, 6.02535], [2.4712, 0.0, 8.0338], [2.4712, 1.426748, 10.04225], [1.2356, 2.140122, -0.0], [1.2356, 3.56687, 2.00845], [1.2356, 2.140122, 4.0169], [1.2356, 3.56687, 6.02535], [1.2356, 2.140122, 8.0338], [1.2356, 3.56687, 10.04225], [-0.0, 4.280244, -0.0], [-0.0, 5.706992, 2.00845], [-0.0, 4.280244, 4.0169], [-0.0, 5.706992, 6.02535], [-0.0, 4.280244, 8.0338], [-0.0, 5.706992, 10.04225], [-1.2356, 6.420366, -0.0], [-1.2356, 7.847114, 2.00845], [-1.2356, 6.420366, 4.0169], [-1.2356, 7.847114, 6.02535], [-1.2356, 6.420366, 8.0338], [-1.2356, 7.847114, 10.04225], [4.9424, 0.0, -0.0], [4.9424, 1.426748, 2.00845], [4.9424, 0.0, 4.0169], [4.9424, 1.426748, 6.02535], [4.9424, 0.0, 8.0338], [4.9424, 1.426748, 10.04225], [3.7068, 2.140122, -0.0], [3.7068, 3.56687, 2.00845], [3.7068, 2.140122, 4.0169], [3.7068, 3.56687, 6.02535], [3.7068, 2.140122, 8.0338], [3.7068, 3.56687, 10.04225], [2.4712, 4.280244, -0.0], [2.4712, 5.706992, 2.00845], [2.4712, 4.280244, 4.0169], [2.4712, 5.706992, 6.02535], [2.4712, 4.280244, 8.0338], [2.4712, 5.706992, 10.04225], [1.2356, 6.420366, -0.0], [1.2356, 7.847114, 2.00845], [1.2356, 6.420366, 4.0169], [1.2356, 7.847114, 6.02535], [1.2356, 6.420366, 8.0338], [1.2356, 7.847114, 10.04225], [7.4136, 0.0, -0.0], [7.4136, 1.426748, 2.00845], [7.4136, 0.0, 4.0169], [7.4136, 1.426748, 6.02535], [7.4136, 0.0, 8.0338], [7.4136, 1.426748, 10.04225], [6.178, 2.140122, -0.0], [6.178, 3.56687, 2.00845], [6.178, 2.140122, 4.0169], [6.178, 3.56687, 6.02535], [6.178, 2.140122, 8.0338], [6.178, 3.56687, 10.04225], [4.9424, 4.280244, -0.0], [4.9424, 5.706992, 2.00845], [4.9424, 4.280244, 4.0169], [4.9424, 5.706992, 6.02535], [4.9424, 4.280244, 8.0338], [4.9424, 5.706992, 10.04225], [3.7068, 6.420366, -0.0], [3.7068, 7.847114, 2.00845], [3.7068, 6.420366, 4.0169], [3.7068, 7.847114, 6.02535], [3.7068, 6.420366, 8.0338], [3.7068, 7.847114, 10.04225]]}}, {"cell": "grain with one Cu", "site": "in place of one Co, 12 neighbours at 2.47–2.48 Å and the next at 3.50", "energy_from_the_grain_eV": 0.0, "dft_version": "0.2.0", "k_mesh": [7, 7, 5], "energy_eV": -494125.606817617, "stress_GPa": [[-0.3875, 0.0, -0.0], [0.0, -0.3875, -0.0], [-0.0, -0.0, -0.5986]], "total_site_moment_bohr_magnetons": 179.31, "start_made_by": "relaxation in the learned potential PET-OMat", "start_angstrom": {"symbols": ["Cu", "Co", "Co", "Co", "Co", "Co", "Co", "Co", "Co", "Co", "Co", "Co", "Co", "Co", "Co", "Co", "Co", "Co", "Co", "Co", "Co", "Co", "Co", "Co", "Co", "Co", "Co", "Co", "Co", "Co", "Co", "Co", "Co", "Co", "Co", "Co", "Co", "Co", "Co", "Co", "Co", "Co", "Co", "Co", "Co", "Co", "Co", "Co", "Co", "Co", "Co", "Co", "Co", "Co", "Co", "Co", "Co", "Co", "Co", "Co", "Co", "Co", "Co", "Co", "Co", "Co", "Co", "Co", "Co", "Co", "Co", "Co", "Co", "Co", "Co", "Co", "Co", "Co", "Co", "Co", "Co", "Co", "Co", "Co", "Co", "Co", "Co", "Co", "Co", "Co", "Co", "Co", "Co", "Co", "Co", "Co"], "cell": [[9.8848, 0.0, 0.0], [-4.9424, 8.560488, 0.0], [0.0, 0.0, 12.0507]], "positions": [[0.000944, 0.003896, 0.004883], [0.000944, 1.436655, 2.03751], [0.000944, 0.003896, 4.035606], [0.000944, 1.433362, 6.030233], [0.000944, 0.003896, 8.024861], [0.000944, 1.436655, 10.022957], [-1.236685, 2.158508, 0.004883], [-1.23515, 3.572737, 2.01491], [-1.235225, 2.14545, 4.021559], [-1.234631, 3.57135, 6.030233], [-1.235225, 2.14545, 8.038907], [-1.23515, 3.572737, 10.045556], [-2.46956, 4.284542, 0.004883], [-2.468796, 5.709475, 2.01491], [-2.470471, 4.284016, 4.023512], [-2.469738, 5.710618, 6.030233], [-2.470471, 4.284016, 8.036955], [-2.468796, 5.709475, 10.045556], [-3.694322, 6.415261, 0.004883], [-3.70065, 7.848005, 2.03751], [-3.7049, 6.423053, 4.021559], [-3.703502, 7.849652, 6.030233], [-3.7049, 6.423053, 8.038907], [-3.70065, 7.848005, 10.022957], [2.485707, -0.001591, 0.004883], [2.472707, 1.430969, 2.010791], [2.473669, 0.003673, 4.021559], [2.472065, 1.430599, 6.030233], [2.473669, 0.003673, 8.038907], [2.472707, 1.430969, 10.049675], [1.238573, 2.158508, 0.004883], [1.237038, 3.572737, 2.01491], [1.237114, 2.14545, 4.021559], [1.236519, 3.57135, 6.030233], [1.237114, 2.14545, 8.038907], [1.237038, 3.572737, 10.045556], [0.000944, 4.28853, 0.004883], [0.000944, 5.710888, 2.01551], [0.000944, 4.284613, 4.022184], [0.000944, 5.710888, 6.030233], [0.000944, 4.284613, 8.038283], [0.000944, 5.710888, 10.044956], [-1.230854, 6.422067, 0.004883], [-1.232702, 7.850452, 2.01491], [-1.234247, 6.424026, 4.022184], [-1.234163, 7.850697, 6.030233], [-1.234247, 6.424026, 8.038283], [-1.232702, 7.850452, 10.045556], [4.943344, 0.003092, 0.004883], [4.943344, 1.43056, 2.014426], [4.943344, 0.004144, 4.023512], [4.943344, 1.43091, 6.030233], [4.943344, 0.004144, 8.036955], [4.943344, 1.43056, 10.04604], [3.70948, 2.14502, 0.004883], [3.707671, 3.570809, 2.014426], [3.707271, 2.143745, 4.021471], [3.707974, 3.570634, 6.030233], [3.707271, 2.143745, 8.038995], [3.707671, 3.570809, 10.04604], [2.471448, 4.284542, 0.004883], [2.470684, 5.709475, 2.01491], [2.472359, 4.284016, 4.023512], [2.471627, 5.710618, 6.030233], [2.472359, 4.284016, 8.036955], [2.470684, 5.709475, 10.045556], [1.232743, 6.422067, 0.004883], [1.23459, 7.850452, 2.01491], [1.236135, 6.424026, 4.022184], [1.236051, 7.850697, 6.030233], [1.236135, 6.424026, 8.038283], [1.23459, 7.850452, 10.045556], [7.400982, -0.001591, 0.004883], [7.413981, 1.430969, 2.010791], [7.413019, 0.003673, 4.021559], [7.414623, 1.430599, 6.030233], [7.413019, 0.003673, 8.038907], [7.413981, 1.430969, 10.049675], [6.177209, 2.14502, 0.004883], [6.179017, 3.570809, 2.014426], [6.179418, 2.143745, 4.021471], [6.178714, 3.570634, 6.030233], [6.179418, 2.143745, 8.038995], [6.179017, 3.570809, 10.04604], [4.943344, 4.282136, 0.004883], [4.943344, 5.710238, 2.010791], [4.943344, 4.284687, 4.021471], [4.943344, 5.710979, 6.030233], [4.943344, 4.284687, 8.038995], [4.943344, 5.710238, 10.049675], [3.696211, 6.415261, 0.004883], [3.702539, 7.848005, 2.03751], [3.706789, 6.423053, 4.021559], [3.705391, 7.849652, 6.030233], [3.706789, 6.423053, 8.038907], [3.702539, 7.848005, 10.022957]]}, "relaxed_by_dft_angstrom": {"symbols": ["Cu", "Co", "Co", "Co", "Co", "Co", "Co", "Co", "Co", "Co", "Co", "Co", "Co", "Co", "Co", "Co", "Co", "Co", "Co", "Co", "Co", "Co", "Co", "Co", "Co", "Co", "Co", "Co", "Co", "Co", "Co", "Co", "Co", "Co", "Co", "Co", "Co", "Co", "Co", "Co", "Co", "Co", "Co", "Co", "Co", "Co", "Co", "Co", "Co", "Co", "Co", "Co", "Co", "Co", "Co", "Co", "Co", "Co", "Co", "Co", "Co", "Co", "Co", "Co", "Co", "Co", "Co", "Co", "Co", "Co", "Co", "Co", "Co", "Co", "Co", "Co", "Co", "Co", "Co", "Co", "Co", "Co", "Co", "Co", "Co", "Co", "Co", "Co", "Co", "Co", "Co", "Co", "Co", "Co", "Co", "Co"], "cell": [[9.8848, 0.0, 0.0], [-4.9424, 8.560488, 0.0], [0.0, 0.0, 12.0507]], "positions": [[0.000944, 0.003896, 0.004883], [0.000944, 1.434719, 2.020984], [0.000944, 0.003896, 4.061274], [0.000944, 1.435655, 6.030233], [0.000944, 0.003896, 7.999192], [0.000944, 1.434719, 10.039482], [-1.230064, 2.153304, 0.004883], [-1.236126, 3.573462, 2.013083], [-1.235, 2.142765, 4.010347], [-1.235629, 3.570339, 6.030233], [-1.235, 2.142765, 8.050119], [-1.236126, 3.573462, 10.047383], [-2.473822, 4.282081, 0.004883], [-2.468656, 5.708267, 2.013083], [-2.469161, 4.284773, 4.020738], [-2.471113, 5.710259, 6.030233], [-2.469161, 4.284773, 8.039728], [-2.468656, 5.708267, 10.047383], [-3.695518, 6.423596, 0.004883], [-3.702327, 7.848973, 2.020984], [-3.707113, 6.424591, 4.010347], [-3.701517, 7.848505, 6.030233], [-3.707113, 6.424591, 8.050119], [-3.702327, 7.848973, 10.039482], [2.47789, -0.004724, 0.004883], [2.477807, 1.433914, 2.02075], [2.471231, 0.004821, 4.010347], [2.470984, 1.429975, 6.030233], [2.471231, 0.004821, 8.050119], [2.477807, 1.433914, 10.039716], [1.231952, 2.153304, 0.004883], [1.238014, 3.573462, 2.013083], [1.236888, 2.142765, 4.010347], [1.237517, 3.570339, 6.030233], [1.236888, 2.142765, 8.050119], [1.238014, 3.573462, 10.047383], [0.000944, 4.290762, 0.004883], [0.000944, 5.710888, 2.016258], [0.000944, 4.284531, 4.024492], [0.000944, 5.710888, 6.030233], [0.000944, 4.284531, 8.035974], [0.000944, 5.710888, 10.044208], [-1.228922, 6.420952, 0.004883], [-1.231586, 7.850935, 2.013083], [-1.234318, 6.424067, 4.024492], [-1.234539, 7.852067, 6.030233], [-1.234318, 6.424067, 8.035974], [-1.231586, 7.850935, 10.047383], [4.943344, 0.008014, 0.004883], [4.943344, 1.431769, 2.012348], [4.943344, 0.002632, 4.020738], [4.943344, 1.430059, 6.030233], [4.943344, 0.002632, 8.039728], [4.943344, 1.431769, 10.048118], [3.709079, 2.144789, 0.004883], [3.708718, 3.570204, 2.012348], [3.708414, 2.144405, 4.025646], [3.707237, 3.571059, 6.030233], [3.708414, 2.144405, 8.03482], [3.708718, 3.570204, 10.048118], [2.47571, 4.282081, 0.004883], [2.470544, 5.708267, 2.013083], [2.471049, 4.284773, 4.020738], [2.473001, 5.710259, 6.030233], [2.471049, 4.284773, 8.039728], [2.470544, 5.708267, 10.047383], [1.23081, 6.420952, 0.004883], [1.233474, 7.850935, 2.013083], [1.236206, 6.424067, 4.024492], [1.236428, 7.852067, 6.030233], [1.236206, 6.424067, 8.035974], [1.233474, 7.850935, 10.047383], [7.408798, -0.004724, 0.004883], [7.408881, 1.433914, 2.02075], [7.415458, 0.004821, 4.010347], [7.415704, 1.429975, 6.030233], [7.415458, 0.004821, 8.050119], [7.408881, 1.433914, 10.039716], [6.177609, 2.144789, 0.004883], [6.17797, 3.570204, 2.012348], [6.178274, 2.144405, 4.025646], [6.179451, 3.571059, 6.030233], [6.178274, 2.144405, 8.03482], [6.17797, 3.570204, 10.048118], [4.943344, 4.282599, 0.004883], [4.943344, 5.704349, 2.02075], [4.943344, 4.283367, 4.025646], [4.943344, 5.712227, 6.030233], [4.943344, 4.283367, 8.03482], [4.943344, 5.704349, 10.039716], [3.697406, 6.423596, 0.004883], [3.704215, 7.848973, 2.020984], [3.709002, 6.424591, 4.010347], [3.703405, 7.848505, 6.030233], [3.709002, 6.424591, 8.050119], [3.704215, 7.848973, 10.039482]]}}, {"cell": "clean (11-22) twin boundary", "dft_version": "0.2.0", "k_mesh": [5, 5, 2], "energy_eV": -410519.5424346271, "stress_GPa": [[1.3604, -0.0, -0.0], [-0.0, 0.4799, -0.1752], [-0.0, -0.1752, 0.0908]], "total_site_moment_bohr_magnetons": 152.52, "start_made_by": "relaxation in the learned potential PET-OMat", "start_angstrom": {"symbols": ["Co", "Co", "Co", "Co", "Co", "Co", "Co", "Co", "Co", "Co", "Co", "Co", "Co", "Co", "Co", "Co", "Co", "Co", "Co", "Co", "Co", "Co", "Co", "Co", "Co", "Co", "Co", "Co", "Co", "Co", "Co", "Co", "Co", "Co", "Co", "Co", "Co", "Co", "Co", "Co", "Co", "Co", "Co", "Co", "Co", "Co", "Co", "Co", "Co", "Co", "Co", "Co", "Co", "Co", "Co", "Co", "Co", "Co", "Co", "Co", "Co", "Co", "Co", "Co", "Co", "Co", "Co", "Co", "Co", "Co", "Co", "Co", "Co", "Co", "Co", "Co", "Co", "Co", "Co", "Co"], "cell": [[4.280244, 4.716176, -0.0], [-4.280244, 4.716176, -0.0], [0.0, 0.786029, 21.322806]], "positions": [[0.723944, 2.575243, 16.57412], [1.429356, 4.933331, 16.57412], [-1.423323, 6.639956, 17.659697], [-0.703622, 8.998044, 17.659697], [-3.556902, 5.983425, 18.693677], [1.429957, 3.625337, 18.693677], [2.86173, 5.321001, 19.757704], [-0.70843, 7.679089, 19.757704], [0.722395, 4.665199, 20.803039], [-2.849339, 7.023287, 20.803039], [2.862517, 3.218918, 0.538792], [-0.709217, 5.577006, 0.538792], [0.721608, 2.563116, 1.584127], [-2.848552, 4.921204, 1.584127], [-1.41678, 6.616868, 2.648154], [3.570079, 4.25878, 2.648154], [0.716799, 1.244161, 3.682134], [1.4365, 3.602249, 3.682134], [-1.416178, 5.308874, 4.767712], [-0.710766, 7.666962, 4.767712], [3.580911, 5.60091, 15.579038], [-1.427612, 7.958998, 15.579038], [0.703545, 3.863299, 14.423604], [-2.830489, 6.221387, 14.423604], [-1.425213, 7.945922, 13.262714], [-0.701731, 5.587834, 13.262714], [0.724181, 2.568097, 12.275909], [1.429119, 4.926185, 12.275909], [-1.421159, 6.626844, 11.177672], [-0.705785, 8.984932, 11.177672], [0.718963, 1.257273, 10.164159], [1.434337, 3.615361, 10.164159], [-1.415941, 5.31602, 9.065922], [-0.711003, 7.674108, 9.065922], [0.714909, 4.65437, 8.079118], [1.438391, 2.296283, 8.079118], [2.843667, 4.020818, 6.918227], [-0.690367, 6.378906, 6.918227], [1.440789, 2.283207, 5.762793], [-3.567734, 4.641295, 5.762793], [0.723944, 7.291419, 16.57412], [-2.850888, 4.933331, 16.57412], [2.856921, 6.639956, 17.659697], [-0.703622, 4.281868, 17.659697], [0.723342, 5.983425, 18.693677], [1.429957, 8.341513, 18.693677], [-1.418514, 5.321001, 19.757704], [-0.70843, 2.962913, 19.757704], [0.722395, 9.381375, 20.803039], [1.430905, 7.023287, 20.803039], [-1.417727, 3.218918, 0.538792], [-0.709217, 0.86083, 0.538792], [0.721608, 7.279292, 1.584127], [1.431692, 4.921204, 1.584127], [-1.41678, 1.900692, 2.648154], [-0.710165, 4.25878, 2.648154], [0.716799, 5.960337, 3.682134], [-2.843743, 3.602249, 3.682134], [2.864065, 5.308874, 4.767712], [-0.710766, 2.950786, 4.767712], [-0.699333, 5.60091, 15.579038], [-1.427612, 3.242822, 15.579038], [0.703545, 8.579475, 14.423604], [1.449755, 6.221387, 14.423604], [-1.425213, 3.229747, 13.262714], [3.578513, 5.587834, 13.262714], [0.724181, 7.284273, 12.275909], [-2.851125, 4.926185, 12.275909], [2.859085, 6.626844, 11.177672], [-0.705785, 4.268756, 11.177672], [0.718963, 5.973449, 10.164159], [-2.845907, 3.615361, 10.164159], [2.864303, 5.31602, 9.065922], [-0.711003, 2.957932, 9.065922], [-3.565335, 4.65437, 8.079118], [1.438391, 7.012458, 8.079118], [-1.436577, 4.020818, 6.918227], [-0.690367, 1.66273, 6.918227], [1.440789, 6.999383, 5.762793], [0.71251, 4.641295, 5.762793]]}, "relaxed_by_dft_angstrom": {"symbols": ["Co", "Co", "Co", "Co", "Co", "Co", "Co", "Co", "Co", "Co", "Co", "Co", "Co", "Co", "Co", "Co", "Co", "Co", "Co", "Co", "Co", "Co", "Co", "Co", "Co", "Co", "Co", "Co", "Co", "Co", "Co", "Co", "Co", "Co", "Co", "Co", "Co", "Co", "Co", "Co", "Co", "Co", "Co", "Co", "Co", "Co", "Co", "Co", "Co", "Co", "Co", "Co", "Co", "Co", "Co", "Co", "Co", "Co", "Co", "Co", "Co", "Co", "Co", "Co", "Co", "Co", "Co", "Co", "Co", "Co", "Co", "Co", "Co", "Co", "Co", "Co", "Co", "Co", "Co", "Co"], "cell": [[4.280244, 4.716176, 0.0], [-4.280244, 4.716176, 0.0], [0.0, 0.786029, 21.322806]], "positions": [[0.732962, 2.529974, 16.562484], [1.420337, 4.888062, 16.562484], [-1.426936, 6.599823, 17.658093], [-0.700009, 8.957911, 17.658093], [-3.56011, 5.962594, 18.68955], [1.433165, 3.604506, 18.68955], [2.861705, 5.31477, 19.758347], [-0.708406, 7.672858, 19.758347], [0.724321, 4.660887, 20.80102], [-2.851266, 7.018975, 20.80102], [2.864443, 3.22323, 0.540811], [-0.711144, 5.581318, 0.540811], [0.721583, 2.569347, 1.583484], [-2.848528, 4.927435, 1.583484], [-1.419988, 6.637699, 2.652281], [3.573287, 4.279611, 2.652281], [0.713186, 1.284294, 3.683738], [1.440113, 3.642382, 3.683738], [-1.40716, 5.354143, 4.779347], [-0.719785, 7.712231, 4.779347], [3.563577, 5.572901, 15.574572], [-1.410278, 7.930989, 15.574572], [0.697778, 3.814383, 14.421093], [-2.824722, 6.172471, 14.421093], [-1.410593, 7.943969, 13.262418], [-0.716351, 5.585881, 13.262418], [0.733114, 2.537089, 12.284213], [1.420186, 4.895177, 12.284213], [-1.429402, 6.611504, 11.176826], [-0.697543, 8.969592, 11.176826], [0.71072, 1.272613, 10.165005], [1.442579, 3.630701, 10.165005], [-1.407008, 5.347028, 9.057618], [-0.719936, 7.705116, 9.057618], [0.729529, 4.656324, 8.079413], [1.423771, 2.298236, 8.079413], [2.8379, 4.069734, 6.920738], [-0.6846, 6.427822, 6.920738], [1.423455, 2.311216, 5.76726], [-3.5504, 4.669304, 5.76726], [0.732962, 7.24615, 16.562484], [-2.859907, 4.888062, 16.562484], [2.853308, 6.599823, 17.658093], [-0.700009, 4.241735, 17.658093], [0.720134, 5.962594, 18.68955], [1.433165, 8.320682, 18.68955], [-1.418539, 5.31477, 19.758347], [-0.708406, 2.956682, 19.758347], [0.724321, 9.377063, 20.80102], [1.428978, 7.018975, 20.80102], [-1.415801, 3.22323, 0.540811], [-0.711144, 0.865142, 0.540811], [0.721583, 7.285523, 1.583484], [1.431716, 4.927435, 1.583484], [-1.419988, 1.921523, 2.652281], [-0.706957, 4.279611, 2.652281], [0.713186, 6.00047, 3.683738], [-2.840131, 3.642382, 3.683738], [2.873084, 5.354143, 4.779347], [-0.719785, 2.996055, 4.779347], [-0.716667, 5.572901, 15.574572], [-1.410278, 3.214813, 15.574572], [0.697778, 8.530559, 14.421093], [1.455522, 6.172471, 14.421093], [-1.410593, 3.227793, 13.262418], [3.563893, 5.585881, 13.262418], [0.733114, 7.253265, 12.284213], [-2.860058, 4.895177, 12.284213], [2.850842, 6.611504, 11.176826], [-0.697543, 4.253416, 11.176826], [0.71072, 5.988789, 10.165005], [-2.837665, 3.630701, 10.165005], [2.873236, 5.347028, 9.057618], [-0.719936, 2.98894, 9.057618], [-3.550715, 4.656324, 8.079413], [1.423771, 7.014412, 8.079413], [-1.442344, 4.069734, 6.920738], [-0.6846, 1.711646, 6.920738], [1.423455, 7.027392, 5.76726], [0.729844, 4.669304, 5.76726]]}}, {"cell": "(11-22) twin boundary with one Cu", "site": "in place of one Co, 0.0 Å from site 3, with like sites only 2.48 Å apart, 12 neighbours at 2.49–2.55 Å and the next at 3.45", "energy_from_the_grain_eV": 0.008, "dft_version": "0.2.0", "k_mesh": [5, 5, 2], "energy_eV": -412018.8868007073, "stress_GPa": [[0.9789, -0.0157, -0.0054], [-0.0157, 0.3008, -0.0299], [-0.0054, -0.0299, -0.3071]], "total_site_moment_bohr_magnetons": 150.69, "start_made_by": "relaxation in the learned potential PET-OMat", "start_angstrom": {"symbols": ["Co", "Co", "Co", "Co", "Co", "Co", "Co", "Co", "Co", "Co", "Co", "Co", "Co", "Co", "Co", "Co", "Co", "Co", "Co", "Co", "Co", "Co", "Co", "Co", "Co", "Co", "Co", "Co", "Co", "Co", "Co", "Co", "Co", "Co", "Co", "Co", "Co", "Co", "Co", "Co", "Co", "Co", "Co", "Co", "Co", "Co", "Co", "Co", "Co", "Co", "Co", "Co", "Co", "Co", "Co", "Co", "Co", "Co", "Co", "Co", "Co", "Co", "Co", "Cu", "Co", "Co", "Co", "Co", "Co", "Co", "Co", "Co", "Co", "Co", "Co", "Co", "Co", "Co", "Co", "Co"], "cell": [[4.280244, 4.716176, 0.0], [-4.280244, 4.716176, 0.0], [0.0, 0.786029, 21.322806]], "positions": [[0.738133, 2.532617, 16.572594], [1.424624, 4.882216, 16.584379], [-1.424489, 6.599541, 17.6673], [-0.696212, 8.954248, 17.669364], [-3.557534, 5.963312, 18.698443], [1.436536, 3.60578, 18.697296], [2.864682, 5.315502, 19.766158], [-0.706728, 7.671831, 19.766374], [0.727097, 4.65954, 20.808522], [-2.848861, 7.01705, 20.809842], [2.866816, 3.22169, 0.547723], [-0.707991, 5.580281, 0.547608], [0.723841, 2.567784, 1.590168], [-2.845769, 4.926342, 1.588781], [-1.417407, 6.635928, 2.65802], [3.57619, 4.278155, 2.657385], [0.715817, 1.281812, 3.689247], [1.443351, 3.640431, 3.688212], [-1.404127, 5.352618, 4.784078], [-0.716888, 7.711544, 4.783121], [3.590222, 5.566921, 15.586963], [-1.405157, 7.932223, 15.581248], [0.693246, 3.788649, 14.425687], [-2.816978, 6.177339, 14.425787], [-1.405051, 7.952983, 13.266822], [-0.714331, 5.58441, 13.261313], [0.738541, 2.546848, 12.284156], [1.425977, 4.895593, 12.271375], [-1.426939, 6.619599, 11.177763], [-0.692481, 8.97367, 11.175327], [0.713773, 1.282115, 10.166439], [1.446278, 3.639836, 10.167058], [-1.404094, 5.355401, 9.058688], [-0.718034, 7.712606, 9.059637], [0.733054, 4.66442, 8.082165], [1.425472, 2.306493, 8.080048], [2.840422, 4.072078, 6.924012], [-0.680658, 6.430313, 6.923153], [1.426982, 2.307597, 5.770584], [-3.547879, 4.665201, 5.77141], [0.731507, 7.259034, 16.584445], [-2.854831, 4.896903, 16.571348], [2.857829, 6.596608, 17.664984], [-0.696152, 4.237679, 17.667752], [0.722437, 5.962736, 18.700214], [1.436108, 8.31958, 18.696808], [-1.416035, 5.314519, 19.767029], [-0.705581, 2.956469, 19.764993], [0.726399, 9.375627, 20.808161], [1.431871, 7.018515, 20.80854], [-1.413132, 3.221818, 0.547481], [-0.708594, 0.86422, 0.54738], [0.724277, 7.283987, 1.58983], [1.434643, 4.926116, 1.589499], [-1.41738, 1.919602, 2.658092], [-0.704255, 4.278277, 2.657415], [0.715623, 5.998058, 3.689062], [-2.836808, 3.640708, 3.688237], [2.876224, 5.352604, 4.783835], [-0.716686, 2.995493, 4.78317], [-0.717101, 5.562721, 15.585096], [-1.408374, 3.222982, 15.585577], [0.705528, 8.550573, 14.425926], [1.463698, 6.159234, 14.426019], [-1.409436, 3.245516, 13.261565], [3.59148, 5.588815, 13.259185], [0.732033, 7.272982, 12.272074], [-2.854125, 4.910809, 12.284889], [2.855348, 6.617055, 11.180371], [-0.692766, 4.2574, 11.17699], [0.714028, 5.997432, 10.16428], [-2.834211, 3.63805, 10.167311], [2.876496, 5.356216, 9.060037], [-0.717239, 2.997091, 9.060835], [-3.547642, 4.664959, 8.082436], [1.425781, 7.023716, 8.080861], [-1.439683, 4.072242, 6.924286], [-0.681578, 1.713827, 6.923617], [1.427192, 7.024035, 5.770057], [0.732706, 4.665561, 5.771077]]}, "relaxed_by_dft_angstrom": {"symbols": ["Co", "Co", "Co", "Co", "Co", "Co", "Co", "Co", "Co", "Co", "Co", "Co", "Co", "Co", "Co", "Co", "Co", "Co", "Co", "Co", "Co", "Co", "Co", "Co", "Co", "Co", "Co", "Co", "Co", "Co", "Co", "Co", "Co", "Co", "Co", "Co", "Co", "Co", "Co", "Co", "Co", "Co", "Co", "Co", "Co", "Co", "Co", "Co", "Co", "Co", "Co", "Co", "Co", "Co", "Co", "Co", "Co", "Co", "Co", "Co", "Co", "Co", "Co", "Cu", "Co", "Co", "Co", "Co", "Co", "Co", "Co", "Co", "Co", "Co", "Co", "Co", "Co", "Co", "Co", "Co"], "cell": [[4.280244, 4.716176, 0.0], [-4.280244, 4.716176, 0.0], [0.0, 0.786029, 21.322806]], "positions": [[0.737982, 2.525494, 16.57558], [1.42258, 4.876388, 16.580909], [-1.424408, 6.595627, 17.670503], [-0.697201, 8.94455, 17.672697], [-3.560162, 5.957612, 18.702268], [1.439394, 3.591781, 18.704072], [2.86416, 5.308437, 19.770404], [-0.705465, 7.664841, 19.770688], [0.726444, 4.657472, 20.811617], [-2.848069, 7.014503, 20.811779], [2.865553, 3.223582, 0.549876], [-0.70795, 5.580389, 0.549604], [0.722876, 2.570861, 1.589901], [-2.845559, 4.92856, 1.589393], [-1.419749, 6.638322, 2.656983], [3.57785, 4.280392, 2.656773], [0.7141, 1.291915, 3.688583], [1.443931, 3.650041, 3.688468], [-1.404442, 5.362808, 4.783384], [-0.718026, 7.72076, 4.783985], [3.596716, 5.556383, 15.587768], [-1.401334, 7.923568, 15.582883], [0.694876, 3.788111, 14.427507], [-2.796501, 6.173457, 14.427845], [-1.403987, 7.965876, 13.266423], [-0.704984, 5.583939, 13.25396], [0.73906, 2.548322, 12.282351], [1.422451, 4.899771, 12.27529], [-1.427748, 6.621239, 11.176067], [-0.692844, 8.96964, 11.172671], [0.710161, 1.281851, 10.163745], [1.449524, 3.632328, 10.160056], [-1.403966, 5.352498, 9.056935], [-0.718779, 7.709196, 9.052958], [0.732515, 4.656549, 8.080315], [1.425195, 2.295768, 8.079828], [2.839227, 4.082072, 6.920649], [-0.681215, 6.439746, 6.920901], [1.425522, 2.318688, 5.765369], [-3.547558, 4.676491, 5.767861], [0.729209, 7.248369, 16.587414], [-2.859097, 4.89791, 16.592718], [2.860497, 6.597497, 17.674806], [-0.698933, 4.227963, 17.671673], [0.722746, 5.952443, 18.705139], [1.434999, 8.306943, 18.696227], [-1.417182, 5.308194, 19.767926], [-0.704446, 2.952325, 19.772786], [0.726198, 9.373624, 20.810307], [1.432201, 7.013258, 20.810258], [-1.414396, 3.224475, 0.550272], [-0.707669, 0.864469, 0.548863], [0.722984, 7.287144, 1.588838], [1.434794, 4.928872, 1.588657], [-1.420125, 1.92222, 2.656853], [-0.702149, 4.280361, 2.656965], [0.71444, 6.008293, 3.688957], [-2.836799, 3.650136, 3.688605], [2.876132, 5.362648, 4.784093], [-0.718679, 3.004634, 4.783956], [-0.705971, 5.543922, 15.591871], [-1.419638, 3.209455, 15.581368], [0.713662, 8.556572, 14.428087], [1.458539, 6.176681, 14.427482], [-1.421336, 3.246026, 13.268029], [3.599318, 5.59571, 13.258403], [0.729941, 7.272239, 12.271587], [-2.857587, 4.921173, 12.265654], [2.856598, 6.623103, 11.170749], [-0.694534, 4.251893, 11.173897], [0.712725, 5.993066, 10.160694], [-2.834653, 3.632327, 10.167442], [2.87708, 5.353224, 9.054161], [-0.717453, 2.997152, 9.050241], [-3.54848, 4.656654, 8.082446], [1.425566, 7.013506, 8.082778], [-1.441171, 4.08354, 6.920549], [-0.682082, 1.724193, 6.921506], [1.425411, 7.034454, 5.767752], [0.732213, 4.675792, 5.766155]]}}, {"cell": "(11-22) twin boundary with one Cu", "site": "in place of one Co, 0.0 Å from site 4, with like sites only 2.47 Å apart, 12 neighbours at 2.46–2.50 Å and the next at 3.48", "energy_from_the_grain_eV": 0.016, "dft_version": "0.2.0", "k_mesh": [5, 5, 2], "energy_eV": -412018.87893091317, "stress_GPa": [[1.0081, 0.0729, -0.0193], [0.0729, 0.1832, 0.0545], [-0.0193, 0.0545, -0.2772]], "total_site_moment_bohr_magnetons": 150.92, "start_made_by": "relaxation in the learned potential PET-OMat", "start_angstrom": {"symbols": ["Co", "Co", "Co", "Co", "Co", "Co", "Co", "Co", "Co", "Co", "Co", "Co", "Co", "Co", "Co", "Co", "Co", "Co", "Co", "Co", "Co", "Co", "Co", "Co", "Co", "Co", "Co", "Co", "Co", "Co", "Co", "Co", "Co", "Co", "Co", "Co", "Co", "Co", "Co", "Co", "Co", "Co", "Co", "Co", "Co", "Co", "Co", "Co", "Co", "Co", "Co", "Co", "Co", "Co", "Co", "Co", "Co", "Cu", "Co", "Co", "Co", "Co", "Co", "Co", "Co", "Co", "Co", "Co", "Co", "Co", "Co", "Co", "Co", "Co", "Co", "Co", "Co", "Co", "Co", "Co"], "cell": [[4.280244, 4.716176, 0.0], [-4.280244, 4.716176, 0.0], [0.0, 0.786029, 21.322806]], "positions": [[0.734712, 2.528409, 16.565543], [1.422899, 4.88711, 16.565834], [-1.424907, 6.598148, 17.661449], [-0.697501, 8.956925, 17.659466], [-3.558335, 5.961708, 18.692128], [1.435483, 3.604331, 18.688905], [2.86365, 5.312404, 19.758878], [-0.706494, 7.673029, 19.758162], [0.726048, 4.658603, 20.800802], [-2.847828, 7.017928, 20.80138], [2.868246, 3.222552, 0.540752], [-0.708278, 5.584707, 0.538541], [0.728409, 2.570771, 1.584571], [-2.846957, 4.93913, 1.572647], [-1.413713, 6.640484, 2.656703], [3.569065, 4.290654, 2.644376], [0.718189, 1.310455, 3.695411], [1.449027, 3.650066, 3.686818], [-1.397199, 5.3773, 4.801248], [-0.721327, 7.715478, 4.797706], [3.565637, 5.570942, 15.578147], [-1.408863, 7.927485, 15.579061], [0.699699, 3.813804, 14.426188], [-2.822562, 6.171282, 14.425452], [-1.408833, 7.94607, 13.267966], [-0.713292, 5.589081, 13.268066], [0.735938, 2.538963, 12.290706], [1.423441, 4.896905, 12.290709], [-1.426263, 6.612857, 11.183998], [-0.69376, 8.970697, 11.184501], [0.714022, 1.273318, 10.173997], [1.446034, 3.631155, 10.172344], [-1.402739, 5.347162, 9.067129], [-0.715808, 7.707125, 9.068036], [0.732304, 4.654083, 8.086969], [1.428196, 2.296819, 8.089648], [2.842311, 4.073565, 6.932695], [-0.681616, 6.427333, 6.932405], [1.426103, 2.33584, 5.778333], [-3.547286, 4.690538, 5.793749], [0.734702, 7.24472, 16.565968], [-2.857293, 4.887526, 16.565409], [2.855464, 6.598206, 17.661498], [-0.697593, 4.240556, 17.659906], [0.722145, 5.961435, 18.691603], [1.43565, 8.319916, 18.689893], [-1.416035, 5.312657, 19.759886], [-0.706574, 2.956517, 19.759729], [0.727496, 9.375869, 20.799816], [1.431458, 7.019395, 20.801233], [-1.411753, 3.226074, 0.543508], [-0.705971, 0.869235, 0.537052], [0.722205, 7.271528, 1.568404], [1.437457, 4.919932, 1.578626], [-1.408954, 1.907136, 2.643094], [-0.683707, 4.286904, 2.652354], [0.718915, 5.989949, 3.683185], [-2.835199, 3.653343, 3.685345], [2.880103, 5.36199, 4.788206], [-0.700635, 3.001242, 4.788154], [-0.71461, 5.570917, 15.578368], [-1.409036, 3.211693, 15.579279], [0.69944, 8.529817, 14.42602], [1.457775, 6.171402, 14.425865], [-1.40868, 3.229363, 13.268125], [3.567103, 5.589136, 13.267728], [0.735647, 7.254745, 12.290947], [-2.85663, 4.896549, 12.291043], [2.853884, 6.612446, 11.184172], [-0.693672, 4.254797, 11.184901], [0.714275, 5.989251, 10.172023], [-2.833364, 3.630639, 10.174502], [2.876297, 5.347829, 9.066833], [-0.716827, 2.990225, 9.066964], [-3.547363, 4.658265, 8.091624], [1.427384, 7.012492, 8.086937], [-1.43489, 4.072009, 6.931796], [-0.681488, 1.712467, 6.932929], [1.422433, 7.034864, 5.786161], [0.737636, 4.684023, 5.774519]]}, "relaxed_by_dft_angstrom": {"symbols": ["Co", "Co", "Co", "Co", "Co", "Co", "Co", "Co", "Co", "Co", "Co", "Co", "Co", "Co", "Co", "Co", "Co", "Co", "Co", "Co", "Co", "Co", "Co", "Co", "Co", "Co", "Co", "Co", "Co", "Co", "Co", "Co", "Co", "Co", "Co", "Co", "Co", "Co", "Co", "Co", "Co", "Co", "Co", "Co", "Co", "Co", "Co", "Co", "Co", "Co", "Co", "Co", "Co", "Co", "Co", "Co", "Co", "Cu", "Co", "Co", "Co", "Co", "Co", "Co", "Co", "Co", "Co", "Co", "Co", "Co", "Co", "Co", "Co", "Co", "Co", "Co", "Co", "Co", "Co", "Co"], "cell": [[4.280244, 4.716176, 0.0], [-4.280244, 4.716176, 0.0], [0.0, 0.786029, 21.322806]], "positions": [[0.736036, 2.52107, 16.56325], [1.422284, 4.880109, 16.564015], [-1.425394, 6.591835, 17.659505], [-0.69584, 8.95205, 17.659377], [-3.559363, 5.961649, 18.690455], [1.438428, 3.604964, 18.689973], [2.862705, 5.312456, 19.759667], [-0.705015, 7.673949, 19.75918], [0.724095, 4.661892, 20.795209], [-2.845081, 7.032626, 20.799697], [2.8662, 3.224806, 0.536583], [-0.70741, 5.594812, 0.548124], [0.728896, 2.577289, 1.579047], [-2.851757, 4.937005, 1.573923], [-1.417586, 6.648654, 2.652602], [3.573723, 4.305757, 2.646117], [0.722157, 1.300869, 3.688228], [1.450132, 3.655574, 3.683509], [-1.40108, 5.360825, 4.798303], [-0.711491, 7.708451, 4.789748], [3.566454, 5.563816, 15.580598], [-1.407506, 7.921541, 15.581504], [0.699854, 3.803658, 14.426734], [-2.82028, 6.161683, 14.427534], [-1.406708, 7.952891, 13.265881], [-0.712383, 5.595595, 13.265712], [0.738762, 2.538039, 12.293546], [1.423461, 4.895998, 12.293391], [-1.427475, 6.60849, 11.183532], [-0.691787, 8.966316, 11.185488], [0.713394, 1.27617, 10.175131], [1.448605, 3.636939, 10.170308], [-1.399508, 5.343673, 9.065717], [-0.717335, 7.706605, 9.063658], [0.741321, 4.650001, 8.083027], [1.428827, 2.283488, 8.093378], [2.845905, 4.065691, 6.930427], [-0.68645, 6.426468, 6.929244], [1.416383, 2.350654, 5.781079], [-3.550156, 4.700678, 5.796421], [0.735964, 7.237299, 16.564789], [-2.857821, 4.880319, 16.565397], [2.854928, 6.591371, 17.658629], [-0.696211, 4.236908, 17.661538], [0.72174, 5.962558, 18.692527], [1.43746, 8.322034, 18.692617], [-1.416522, 5.31476, 19.7614], [-0.704565, 2.95341, 19.757915], [0.726282, 9.380708, 20.796786], [1.430915, 7.031519, 20.810673], [-1.408265, 3.226248, 0.532868], [-0.711244, 0.882776, 0.540147], [0.722459, 7.294937, 1.579005], [1.433914, 4.918491, 1.564044], [-1.40994, 1.923078, 2.648569], [-0.689683, 4.293604, 2.663467], [0.723406, 6.000765, 3.684294], [-2.841682, 3.652043, 3.691415], [2.880598, 5.355151, 4.791517], [-0.714438, 3.000019, 4.781459], [-0.713989, 5.563597, 15.580968], [-1.407696, 3.205946, 15.582034], [0.699533, 8.519358, 14.427963], [1.459916, 6.161657, 14.427957], [-1.406957, 3.236498, 13.266766], [3.567868, 5.595554, 13.265284], [0.738004, 7.253928, 12.294007], [-2.856731, 4.895686, 12.295641], [2.852594, 6.608729, 11.184997], [-0.69014, 4.249801, 11.186933], [0.713248, 5.992893, 10.17137], [-2.829871, 3.634907, 10.176502], [2.87862, 5.350994, 9.063518], [-0.713514, 2.988967, 9.065118], [-3.544882, 4.650632, 8.095099], [1.427069, 7.014877, 8.097255], [-1.436038, 4.070156, 6.936686], [-0.688259, 1.717198, 6.927342], [1.415216, 7.027285, 5.783646], [0.73374, 4.680579, 5.768061]]}}, {"cell": "(11-22) twin boundary with one Cu", "site": "in place of one Co, 0.0 Å from site 1, with like sites only 2.31 Å apart, 11 neighbours at 2.35–2.53 Å and the next at 3.38", "energy_from_the_grain_eV": 0.019, "dft_version": "0.2.0", "k_mesh": [5, 5, 2], "energy_eV": -412018.87574255705, "stress_GPa": [[1.0288, 0.0394, -0.063], [0.0394, 0.3265, -0.1392], [-0.063, -0.1392, -0.3364]], "total_site_moment_bohr_magnetons": 150.82, "start_made_by": "relaxation in the learned potential PET-OMat", "start_angstrom": {"symbols": ["Co", "Co", "Co", "Co", "Co", "Co", "Co", "Co", "Co", "Co", "Co", "Co", "Co", "Co", "Co", "Co", "Co", "Co", "Co", "Co", "Co", "Co", "Co", "Co", "Co", "Co", "Co", "Co", "Co", "Co", "Co", "Co", "Co", "Co", "Co", "Co", "Co", "Co", "Co", "Co", "Co", "Co", "Co", "Co", "Co", "Co", "Co", "Co", "Co", "Co", "Co", "Co", "Co", "Co", "Co", "Co", "Co", "Co", "Co", "Co", "Co", "Co", "Co", "Co", "Co", "Co", "Co", "Co", "Co", "Co", "Co", "Co", "Co", "Co", "Co", "Cu", "Co", "Co", "Co", "Co"], "cell": [[4.280244, 4.716176, 0.0], [-4.280244, 4.716176, 0.0], [0.0, 0.786029, 21.322806]], "positions": [[0.735336, 2.531282, 16.569266], [1.423512, 4.889913, 16.569269], [-1.42436, 6.601174, 17.664517], [-0.696924, 8.959952, 17.663405], [-3.557651, 5.964472, 18.694909], [1.43637, 3.606662, 18.693916], [2.864147, 5.316887, 19.762384], [-0.705194, 7.675634, 19.761834], [0.726986, 4.663356, 20.804176], [-2.847933, 7.022168, 20.803984], [2.867267, 3.226183, 0.543064], [-0.707315, 5.584621, 0.542399], [0.7242, 2.573725, 1.585672], [-2.845181, 4.932667, 1.581989], [-1.41739, 6.641197, 2.652198], [3.576568, 4.283856, 2.65128], [0.717907, 1.287438, 3.683908], [1.442917, 3.646682, 3.685931], [-1.403747, 5.358287, 4.782365], [-0.72074, 7.71969, 4.775126], [3.566267, 5.573886, 15.581631], [-1.408421, 7.931085, 15.582952], [0.700178, 3.814964, 14.429853], [-2.823238, 6.173332, 14.431725], [-1.408575, 7.942483, 13.27256], [-0.714228, 5.587259, 13.27269], [0.736212, 2.535199, 12.294676], [1.423384, 4.896118, 12.293756], [-1.423207, 6.610267, 11.187176], [-0.690683, 8.972678, 11.192703], [0.720553, 1.271015, 10.174864], [1.448922, 3.623116, 10.18166], [-1.396127, 5.345631, 9.066202], [-0.725061, 7.713963, 9.075808], [0.742137, 4.641728, 8.09231], [1.431754, 2.299623, 8.088842], [2.846246, 4.06917, 6.92026], [-0.690412, 6.421936, 6.90923], [1.424352, 2.312722, 5.772003], [-3.55204, 4.675809, 5.764396], [0.735217, 7.247704, 16.56979], [-2.856692, 4.889812, 16.569357], [2.855866, 6.601203, 17.664215], [-0.696922, 4.243535, 17.663388], [0.722467, 5.964397, 18.694717], [1.436358, 8.32279, 18.694009], [-1.415946, 5.31694, 19.76253], [-0.705097, 2.959594, 19.761929], [0.726563, 9.37983, 20.803591], [1.432355, 7.022075, 20.803467], [-1.413272, 3.226526, 0.543166], [-0.707821, 0.869333, 0.542183], [0.724738, 7.288931, 1.583729], [1.435289, 4.930614, 1.583807], [-1.416047, 1.923667, 2.652339], [-0.704893, 4.283171, 2.652544], [0.716437, 6.003992, 3.681497], [-2.837004, 3.646353, 3.681834], [2.877039, 5.357989, 4.77929], [-0.712989, 3.001762, 4.774526], [-0.713935, 5.574042, 15.582465], [-1.408534, 3.215071, 15.582385], [0.700175, 8.531244, 14.429165], [1.45799, 6.172208, 14.430576], [-1.406687, 3.225136, 13.271241], [3.566866, 5.586884, 13.270695], [0.73711, 7.252316, 12.298052], [-2.854795, 4.893223, 12.293775], [2.856532, 6.612691, 11.183445], [-0.694016, 4.254705, 11.189016], [0.715518, 5.976039, 10.187384], [-2.835956, 3.638881, 10.187653], [2.887374, 5.322739, 9.074691], [-0.696296, 2.990818, 9.067716], [-3.54334, 4.677633, 8.078247], [1.420326, 7.023266, 8.08325], [-1.439432, 4.081036, 6.913071], [-0.677661, 1.720509, 6.921175], [1.422037, 7.033177, 5.727132], [0.737332, 4.672628, 5.775092]]}, "relaxed_by_dft_angstrom": {"symbols": ["Co", "Co", "Co", "Co", "Co", "Co", "Co", "Co", "Co", "Co", "Co", "Co", "Co", "Co", "Co", "Co", "Co", "Co", "Co", "Co", "Co", "Co", "Co", "Co", "Co", "Co", "Co", "Co", "Co", "Co", "Co", "Co", "Co", "Co", "Co", "Co", "Co", "Co", "Co", "Co", "Co", "Co", "Co", "Co", "Co", "Co", "Co", "Co", "Co", "Co", "Co", "Co", "Co", "Co", "Co", "Co", "Co", "Co", "Co", "Co", "Co", "Co", "Co", "Co", "Co", "Co", "Co", "Co", "Co", "Co", "Co", "Co", "Co", "Co", "Co", "Cu", "Co", "Co", "Co", "Co"], "cell": [[4.280244, 4.716176, 0.0], [-4.280244, 4.716176, 0.0], [0.0, 0.786029, 21.322806]], "positions": [[0.737227, 2.523585, 16.569277], [1.423188, 4.880931, 16.56909], [-1.425196, 6.593415, 17.663821], [-0.695539, 8.951463, 17.664813], [-3.559786, 5.962753, 18.695743], [1.437921, 3.604757, 18.696226], [2.862499, 5.314118, 19.763812], [-0.705367, 7.671998, 19.76414], [0.725139, 4.66119, 20.803456], [-2.848547, 7.019444, 20.803329], [2.864558, 3.228295, 0.543362], [-0.708937, 5.585434, 0.542549], [0.721502, 2.57593, 1.583171], [-2.848651, 4.933567, 1.580845], [-1.422039, 6.638376, 2.649357], [3.574001, 4.282659, 2.650023], [0.713643, 1.291501, 3.684057], [1.438052, 3.646957, 3.684798], [-1.404869, 5.365958, 4.788796], [-0.728704, 7.718842, 4.766545], [3.567717, 5.565334, 15.588308], [-1.406156, 7.924421, 15.585367], [0.701492, 3.807878, 14.432483], [-2.820468, 6.16552, 14.434093], [-1.406411, 7.950947, 13.271839], [-0.711134, 5.600898, 13.268667], [0.739893, 2.541788, 12.300135], [1.424221, 4.908841, 12.287393], [-1.423709, 6.614262, 11.186832], [-0.690982, 8.982901, 11.190082], [0.729077, 1.271896, 10.184911], [1.44884, 3.62955, 10.189169], [-1.395822, 5.340453, 9.067479], [-0.708696, 7.718548, 9.065325], [0.757395, 4.655674, 8.080063], [1.437867, 2.307953, 8.098103], [2.850727, 4.066955, 6.91052], [-0.699671, 6.422563, 6.918516], [1.4149, 2.312961, 5.777393], [-3.550804, 4.668499, 5.75719], [0.736587, 7.238459, 16.568839], [-2.856182, 4.880493, 16.569552], [2.854849, 6.593718, 17.664781], [-0.69559, 4.235477, 17.663793], [0.720133, 5.96276, 18.696174], [1.437961, 8.320733, 18.696202], [-1.41765, 5.314275, 19.76362], [-0.705154, 2.956174, 19.764104], [0.724803, 9.377375, 20.802837], [1.431519, 7.019055, 20.803724], [-1.416034, 3.228565, 0.542452], [-0.709891, 0.870206, 0.541402], [0.72137, 7.29147, 1.581674], [1.432412, 4.932671, 1.583359], [-1.419636, 1.924081, 2.648188], [-0.707164, 4.28192, 2.650839], [0.713892, 6.012409, 3.682205], [-2.840475, 3.650802, 3.679679], [2.871202, 5.36372, 4.777288], [-0.718629, 3.001347, 4.76788], [-0.713512, 5.565147, 15.585292], [-1.405503, 3.206308, 15.58547], [0.702176, 8.521704, 14.434549], [1.46191, 6.164467, 14.432167], [-1.40325, 3.239233, 13.270315], [3.569178, 5.591925, 13.273355], [0.742755, 7.260358, 12.301865], [-2.850418, 4.907538, 12.300235], [2.861711, 6.607592, 11.193332], [-0.692815, 4.262046, 11.182192], [0.714565, 5.989901, 10.186249], [-2.838769, 3.638523, 10.175393], [2.893742, 5.327649, 9.076239], [-0.689521, 2.989871, 9.05855], [-3.549233, 4.687732, 8.079092], [1.438287, 7.037024, 8.087511], [-1.435406, 4.068054, 6.913184], [-0.682586, 1.711823, 6.925311], [1.403741, 7.025821, 5.736296], [0.729297, 4.664848, 5.758751]]}}, {"cell": "clean (10-13) twin boundary", "dft_version": "0.2.0", "k_mesh": [5, 4, 2], "energy_eV": -492624.10364061885, "stress_GPa": [[1.2645, -0.041, 0.0491], [-0.041, -0.2056, 0.6245], [0.0491, 0.6245, -1.3736]], "total_site_moment_bohr_magnetons": 182.85, "start_made_by": "relaxation in the learned potential PET-OMat", "start_angstrom": {"symbols": ["Co", "Co", "Co", "Co", "Co", "Co", "Co", "Co", "Co", "Co", "Co", "Co", "Co", "Co", "Co", "Co", "Co", "Co", "Co", "Co", "Co", "Co", "Co", "Co", "Co", "Co", "Co", "Co", "Co", "Co", "Co", "Co", "Co", "Co", "Co", "Co", "Co", "Co", "Co", "Co", "Co", "Co", "Co", "Co", "Co", "Co", "Co", "Co", "Co", "Co", "Co", "Co", "Co", "Co", "Co", "Co", "Co", "Co", "Co", "Co", "Co", "Co", "Co", "Co", "Co", "Co", "Co", "Co", "Co", "Co", "Co", "Co", "Co", "Co", "Co", "Co", "Co", "Co", "Co", "Co", "Co", "Co", "Co", "Co", "Co", "Co", "Co", "Co", "Co", "Co", "Co", "Co", "Co", "Co", "Co", "Co"], "cell": [[7.4136, -0.0, -0.0], [-1.2356, 7.573413, -0.0], [-1.215007, 3.408036, 18.323157]], "positions": [[-0.071308, 6.622977, 14.481164], [2.400143, 10.134631, 14.23582], [1.165683, 8.470798, 15.61734], [-0.070311, 4.372035, 15.399248], [2.402095, 10.296046, 16.721732], [1.16606, 6.199172, 16.549107], [-0.068477, 4.54036, 17.865821], [-0.068237, 8.03134, 17.679883], [2.383431, 2.960263, 0.669732], [2.383671, 6.451243, 0.483794], [1.149134, 4.792431, 1.800508], [-0.086902, 0.695556, 1.627882], [2.385504, 6.619567, 2.950367], [1.149511, 2.520805, 2.732275], [-0.084949, 0.856972, 4.113794], [2.386501, 4.368625, 3.86845], [3.635179, 8.303129, 13.210129], [1.162331, 4.779273, 13.293184], [-0.075213, 2.949952, 12.064503], [-0.074289, 6.498415, 12.054003], [1.15883, 4.775444, 10.830948], [1.159183, 8.288173, 10.879035], [2.392717, 6.615387, 9.615849], [1.15929, 2.550564, 9.904503], [1.155904, 8.441039, 8.445111], [-0.077523, 4.376215, 8.733765], [1.156011, 2.70343, 7.470579], [1.156364, 6.216159, 7.518666], [2.389483, 4.493188, 6.295611], [2.390407, 8.041651, 6.285111], [1.152863, 6.21233, 5.05643], [1.151215, 2.688474, 5.139485], [2.399892, 6.622977, 14.481164], [4.871343, 10.134631, 14.23582], [3.636883, 8.470798, 15.61734], [2.400889, 4.372035, 15.399248], [4.873295, 10.296046, 16.721732], [3.63726, 6.199172, 16.549107], [2.402723, 4.54036, 17.865821], [2.402963, 8.03134, 17.679883], [4.854631, 2.960263, 0.669732], [4.854871, 6.451243, 0.483794], [3.620334, 4.792431, 1.800508], [2.384298, 0.695556, 1.627882], [4.856704, 6.619567, 2.950367], [3.620711, 2.520805, 2.732275], [2.386251, 0.856972, 4.113794], [4.857701, 4.368625, 3.86845], [-1.307221, 8.303129, 13.210129], [3.633531, 4.779273, 13.293184], [2.395987, 2.949952, 12.064503], [2.396911, 6.498415, 12.054003], [3.63003, 4.775444, 10.830948], [3.630383, 8.288173, 10.879035], [4.863917, 6.615387, 9.615849], [3.63049, 2.550564, 9.904503], [3.627104, 8.441039, 8.445111], [2.393677, 4.376215, 8.733765], [3.627211, 2.70343, 7.470579], [3.627564, 6.216159, 7.518666], [4.860683, 4.493188, 6.295611], [4.861607, 8.041651, 6.285111], [3.624063, 6.21233, 5.05643], [3.622415, 2.688474, 5.139485], [4.871092, 6.622977, 14.481164], [-0.071057, 10.134631, 14.23582], [-1.305517, 8.470798, 15.61734], [4.872089, 4.372035, 15.399248], [-0.069105, 10.296046, 16.721732], [-1.30514, 6.199172, 16.549107], [4.873923, 4.54036, 17.865821], [4.874163, 8.03134, 17.679883], [-0.087769, 2.960263, 0.669732], [-0.087529, 6.451243, 0.483794], [6.091534, 4.792431, 1.800508], [4.855498, 0.695556, 1.627882], [-0.085696, 6.619567, 2.950367], [6.091911, 2.520805, 2.732275], [4.857451, 0.856972, 4.113794], [-0.084699, 4.368625, 3.86845], [1.163979, 8.303129, 13.210129], [6.104731, 4.779273, 13.293184], [4.867187, 2.949952, 12.064503], [4.868111, 6.498415, 12.054003], [6.10123, 4.775444, 10.830948], [-1.312017, 8.288173, 10.879035], [-0.078483, 6.615387, 9.615849], [6.10169, 2.550564, 9.904503], [-1.315296, 8.441039, 8.445111], [4.864877, 4.376215, 8.733765], [6.098411, 2.70343, 7.470579], [6.098764, 6.216159, 7.518666], [-0.081717, 4.493188, 6.295611], [-0.080793, 8.041651, 6.285111], [6.095263, 6.21233, 5.05643], [6.093615, 2.688474, 5.139485]]}, "relaxed_by_dft_angstrom": {"symbols": ["Co", "Co", "Co", "Co", "Co", "Co", "Co", "Co", "Co", "Co", "Co", "Co", "Co", "Co", "Co", "Co", "Co", "Co", "Co", "Co", "Co", "Co", "Co", "Co", "Co", "Co", "Co", "Co", "Co", "Co", "Co", "Co", "Co", "Co", "Co", "Co", "Co", "Co", "Co", "Co", "Co", "Co", "Co", "Co", "Co", "Co", "Co", "Co", "Co", "Co", "Co", "Co", "Co", "Co", "Co", "Co", "Co", "Co", "Co", "Co", "Co", "Co", "Co", "Co", "Co", "Co", "Co", "Co", "Co", "Co", "Co", "Co", "Co", "Co", "Co", "Co", "Co", "Co", "Co", "Co", "Co", "Co", "Co", "Co", "Co", "Co", "Co", "Co", "Co", "Co", "Co", "Co", "Co", "Co", "Co", "Co"], "cell": [[7.4136, 0.0, 0.0], [-1.2356, 7.573413, 0.0], [-1.215007, 3.408036, 18.323157]], "positions": [[-0.06932, 6.64885, 14.47396], [2.400984, 10.188951, 14.239893], [1.166637, 8.493924, 15.610114], [-0.069882, 4.396785, 15.414468], [2.402877, 10.306472, 16.720107], [1.166482, 6.215333, 16.553379], [-0.067511, 4.54457, 17.866509], [-0.068581, 8.035026, 17.674411], [2.383775, 2.956576, 0.675203], [2.382705, 6.447033, 0.483105], [1.148712, 4.776269, 1.796236], [-0.087683, 0.68513, 1.629508], [2.385076, 6.594818, 2.935146], [1.148557, 2.497679, 2.739501], [-0.08579, 0.802652, 4.109722], [2.384514, 4.342753, 3.875654], [3.637808, 8.35349, 13.205769], [1.164238, 4.825351, 13.292336], [-0.073833, 2.960245, 12.063854], [-0.073758, 6.544958, 12.053278], [1.159217, 4.806254, 10.841246], [1.15712, 8.32475, 10.874947], [2.392562, 6.612077, 9.636264], [1.158405, 2.586865, 9.895426], [1.156789, 8.404738, 8.454189], [-0.077368, 4.379525, 8.713351], [1.158074, 2.666853, 7.474667], [1.155977, 6.185349, 7.508368], [2.388952, 4.446644, 6.296336], [2.389027, 8.031358, 6.285761], [1.150956, 6.166251, 5.057279], [1.148586, 2.638112, 5.143846], [2.40188, 6.64885, 14.47396], [4.872184, 10.188951, 14.239893], [3.637837, 8.493924, 15.610114], [2.401318, 4.396785, 15.414468], [4.874077, 10.306472, 16.720107], [3.637682, 6.215333, 16.553379], [2.403689, 4.54457, 17.866509], [2.402619, 8.035026, 17.674411], [4.854975, 2.956576, 0.675203], [4.853905, 6.447033, 0.483105], [3.619912, 4.776269, 1.796236], [2.383517, 0.68513, 1.629508], [4.856276, 6.594818, 2.935146], [3.619757, 2.497679, 2.739501], [2.38541, 0.802652, 4.109722], [4.855714, 4.342753, 3.875654], [-1.304592, 8.35349, 13.205769], [3.635438, 4.825351, 13.292336], [2.397367, 2.960245, 12.063854], [2.397442, 6.544958, 12.053278], [3.630417, 4.806254, 10.841246], [3.62832, 8.32475, 10.874947], [4.863762, 6.612077, 9.636264], [3.629605, 2.586865, 9.895426], [3.627989, 8.404738, 8.454189], [2.393832, 4.379525, 8.713351], [3.629274, 2.666853, 7.474667], [3.627177, 6.185349, 7.508368], [4.860152, 4.446644, 6.296336], [4.860227, 8.031358, 6.285761], [3.622156, 6.166251, 5.057279], [3.619786, 2.638112, 5.143846], [4.87308, 6.64885, 14.47396], [-0.070216, 10.188951, 14.239893], [-1.304563, 8.493924, 15.610114], [4.872518, 4.396785, 15.414468], [-0.068323, 10.306472, 16.720107], [-1.304718, 6.215333, 16.553379], [4.874889, 4.54457, 17.866509], [4.873819, 8.035026, 17.674411], [-0.087425, 2.956576, 0.675203], [-0.088495, 6.447033, 0.483105], [6.091112, 4.776269, 1.796236], [4.854717, 0.68513, 1.629508], [-0.086124, 6.594818, 2.935146], [6.090957, 2.497679, 2.739501], [4.85661, 0.802652, 4.109722], [-0.086686, 4.342753, 3.875654], [1.166608, 8.35349, 13.205769], [6.106638, 4.825351, 13.292336], [4.868567, 2.960245, 12.063854], [4.868642, 6.544958, 12.053278], [6.101617, 4.806254, 10.841246], [-1.31408, 8.32475, 10.874947], [-0.078638, 6.612077, 9.636264], [6.100805, 2.586865, 9.895426], [-1.314411, 8.404738, 8.454189], [4.865032, 4.379525, 8.713351], [6.100474, 2.666853, 7.474667], [6.098377, 6.185349, 7.508368], [-0.082248, 4.446644, 6.296336], [-0.082173, 8.031358, 6.285761], [6.093356, 6.166251, 5.057279], [6.090986, 2.638112, 5.143846]]}}, {"cell": "(10-13) twin boundary with one Cu", "site": "in place of one Co, 0.0 Å from site 4, with like sites only 2.47 Å apart, 12 neighbours at 2.49–2.54 Å and the next at 3.50", "energy_from_the_grain_eV": -0.033, "dft_version": "0.2.0", "k_mesh": [5, 4, 2], "energy_eV": -494123.48793997784, "stress_GPa": [[0.9915, -0.045, 0.0204], [-0.045, -0.3532, 0.6407], [0.0204, 0.6407, -1.8467]], "total_site_moment_bohr_magnetons": 181.06, "start_made_by": "relaxation in the learned potential PET-OMat", "start_angstrom": {"symbols": ["Co", "Co", "Co", "Co", "Co", "Co", "Co", "Co", "Co", "Co", "Co", "Co", "Co", "Co", "Co", "Co", "Co", "Co", "Co", "Co", "Co", "Co", "Co", "Co", "Co", "Co", "Co", "Co", "Co", "Cu", "Co", "Co", "Co", "Co", "Co", "Co", "Co", "Co", "Co", "Co", "Co", "Co", "Co", "Co", "Co", "Co", "Co", "Co", "Co", "Co", "Co", "Co", "Co", "Co", "Co", "Co", "Co", "Co", "Co", "Co", "Co", "Co", "Co", "Co", "Co", "Co", "Co", "Co", "Co", "Co", "Co", "Co", "Co", "Co", "Co", "Co", "Co", "Co", "Co", "Co", "Co", "Co", "Co", "Co", "Co", "Co", "Co", "Co", "Co", "Co", "Co", "Co", "Co", "Co", "Co", "Co"], "cell": [[7.4136, 0.0, 0.0], [-1.2356, 7.573413, 0.0], [-1.215007, 3.408036, 18.323157]], "positions": [[-0.065039, 6.65268, 14.480118], [2.40461, 10.192623, 14.246167], [1.168883, 8.498239, 15.615617], [-0.06716, 4.400576, 15.419777], [2.40471, 10.310806, 16.724025], [1.169462, 6.219228, 16.557304], [-0.065876, 4.548127, 17.869909], [-0.066613, 8.038982, 17.677923], [2.3834, 2.96106, 0.676635], [2.383272, 6.451676, 0.485517], [1.148661, 4.78091, 1.798326], [-0.086917, 0.688481, 1.631408], [2.384712, 6.596599, 2.93533], [1.147853, 2.501746, 2.742246], [-0.086691, 0.803542, 4.107542], [2.382664, 4.345522, 3.879708], [3.64472, 8.357435, 13.213644], [1.166931, 4.828992, 13.299009], [-0.071954, 2.963121, 12.070859], [-0.07207, 6.547684, 12.061304], [1.161269, 4.809955, 10.849], [1.154084, 8.327838, 10.883284], [2.391981, 6.612998, 9.644769], [1.1571, 2.589181, 9.90125], [1.154182, 8.416458, 8.482985], [-0.074547, 4.382963, 8.719902], [1.160968, 2.668472, 7.47871], [1.144016, 6.185018, 7.522424], [2.385694, 4.458329, 6.30138], [2.388692, 8.048951, 6.290843], [1.137874, 6.164672, 5.051825], [1.14434, 2.639452, 5.148761], [2.40622, 6.653149, 14.479915], [4.875873, 10.192572, 14.245723], [3.640182, 8.497994, 15.615256], [2.404074, 4.400813, 15.419383], [4.875933, 10.310374, 16.723864], [3.64082, 6.219007, 16.557418], [2.405395, 4.549357, 17.869088], [2.404565, 8.039016, 17.677807], [4.856643, 2.960971, 0.676469], [4.855371, 6.450799, 0.484501], [3.619122, 4.782607, 1.797743], [2.383482, 0.688372, 1.632049], [4.857361, 6.597329, 2.933527], [3.620483, 2.507764, 2.732072], [2.380858, 0.812773, 4.092606], [4.853667, 4.347949, 3.880839], [-1.297877, 8.357019, 13.212942], [3.638013, 4.829147, 13.299157], [2.398594, 2.964533, 12.071131], [2.398469, 6.549298, 12.060649], [3.631276, 4.813413, 10.849297], [3.624159, 8.327136, 10.88269], [4.864632, 6.613895, 9.64715], [3.62981, 2.596627, 9.912345], [3.633033, 8.416922, 8.482171], [2.395976, 4.380677, 8.718778], [3.631161, 2.68026, 7.491704], [3.6386, 6.184795, 7.522557], [4.861251, 4.448075, 6.301456], [4.886123, 8.035065, 6.291102], [3.632923, 6.164549, 5.052037], [3.613709, 2.656903, 5.131414], [4.877522, 6.653113, 14.48035], [-0.066731, 10.192873, 14.246036], [-1.302115, 8.498145, 15.615375], [4.875533, 4.400844, 15.419111], [-0.066399, 10.310688, 16.724315], [-1.301518, 6.219061, 16.557764], [4.876797, 4.548352, 17.869393], [4.875841, 8.038696, 17.677589], [-0.08658, 2.960667, 0.677379], [-0.087941, 6.450023, 0.484989], [6.09056, 4.77892, 1.798997], [4.856225, 0.688354, 1.631958], [-0.088244, 6.596532, 2.933417], [6.092419, 2.498637, 2.741244], [4.858158, 0.813471, 4.092703], [-0.087422, 4.346562, 3.878889], [1.172461, 8.357111, 13.214586], [6.109612, 4.828503, 13.298933], [4.870427, 2.964183, 12.071273], [4.870954, 6.548131, 12.061906], [6.102706, 4.808701, 10.848012], [-1.317609, 8.326659, 10.883181], [-0.080474, 6.613316, 9.647758], [6.102058, 2.586468, 9.902826], [-1.312533, 8.405415, 8.466032], [4.865806, 4.383083, 8.717804], [6.104877, 2.668901, 7.481286], [6.098824, 6.181971, 7.517738], [-0.08261, 4.445389, 6.300926], [-0.108737, 8.034913, 6.289889], [6.09264, 6.163049, 5.058316], [6.087129, 2.638766, 5.147956]]}, "relaxed_by_dft_angstrom": {"symbols": ["Co", "Co", "Co", "Co", "Co", "Co", "Co", "Co", "Co", "Co", "Co", "Co", "Co", "Co", "Co", "Co", "Co", "Co", "Co", "Co", "Co", "Co", "Co", "Co", "Co", "Co", "Co", "Co", "Co", "Cu", "Co", "Co", "Co", "Co", "Co", "Co", "Co", "Co", "Co", "Co", "Co", "Co", "Co", "Co", "Co", "Co", "Co", "Co", "Co", "Co", "Co", "Co", "Co", "Co", "Co", "Co", "Co", "Co", "Co", "Co", "Co", "Co", "Co", "Co", "Co", "Co", "Co", "Co", "Co", "Co", "Co", "Co", "Co", "Co", "Co", "Co", "Co", "Co", "Co", "Co", "Co", "Co", "Co", "Co", "Co", "Co", "Co", "Co", "Co", "Co", "Co", "Co", "Co", "Co", "Co", "Co"], "cell": [[7.4136, 0.0, 0.0], [-1.2356, 7.573413, 0.0], [-1.215007, 3.408036, 18.323157]], "positions": [[-0.065602, 6.647237, 14.480409], [2.4044, 10.187818, 14.249936], [1.168459, 8.496363, 15.611703], [-0.068091, 4.397684, 15.42316], [2.40479, 10.309311, 16.720878], [1.168889, 6.216249, 16.559442], [-0.064958, 4.548251, 17.86796], [-0.067581, 8.037498, 17.677982], [2.38305, 2.963863, 0.672173], [2.382892, 6.452089, 0.481094], [1.149475, 4.78127, 1.79429], [-0.087234, 0.687467, 1.632772], [2.385226, 6.600891, 2.917266], [1.151835, 2.502784, 2.744235], [-0.086651, 0.819579, 4.092374], [2.384293, 4.347738, 3.881528], [3.643795, 8.348809, 13.216795], [1.166548, 4.819135, 13.296366], [-0.071782, 2.952877, 12.067603], [-0.07256, 6.542107, 12.061862], [1.160802, 4.801311, 10.855348], [1.155495, 8.316632, 10.877463], [2.392492, 6.615996, 9.659427], [1.160255, 2.586521, 9.897901], [1.150636, 8.413951, 8.472638], [-0.077306, 4.383672, 8.724139], [1.156252, 2.682002, 7.481037], [1.141741, 6.199372, 7.512082], [2.383388, 4.46139, 6.299959], [2.388325, 8.020291, 6.29127], [1.136382, 6.180672, 5.059503], [1.13911, 2.656175, 5.143629], [2.405469, 6.64641, 14.481936], [4.875818, 10.188141, 14.248189], [3.639947, 8.49666, 15.610891], [2.403599, 4.396443, 15.424733], [4.87617, 10.309676, 16.722524], [3.639498, 6.216284, 16.559531], [2.405309, 4.548838, 17.868598], [2.404694, 8.033997, 17.682243], [4.857056, 2.962789, 0.672346], [4.855234, 6.450757, 0.485631], [3.619842, 4.783497, 1.793946], [2.384862, 0.68477, 1.643821], [4.858259, 6.59612, 2.930694], [3.619291, 2.51648, 2.725539], [2.382058, 0.813494, 4.105501], [4.855262, 4.343048, 3.879028], [-1.298657, 8.34783, 13.219515], [3.638967, 4.818691, 13.295461], [2.397949, 2.955601, 12.072087], [2.398255, 6.542125, 12.06911], [3.630967, 4.805793, 10.856389], [3.623118, 8.31472, 10.875688], [4.865486, 6.606889, 9.645894], [3.627215, 2.601805, 9.91944], [3.637882, 8.411702, 8.471041], [2.396796, 4.384176, 8.715634], [3.632702, 2.680606, 7.48854], [3.642664, 6.198846, 7.509736], [4.867665, 4.464147, 6.299944], [4.878279, 8.047674, 6.288318], [3.635953, 6.179764, 5.061856], [3.617566, 2.66003, 5.134319], [4.876513, 6.646739, 14.480954], [-0.067035, 10.187659, 14.248281], [-1.30285, 8.495659, 15.612788], [4.875101, 4.397169, 15.424233], [-0.066804, 10.309725, 16.72067], [-1.30233, 6.215115, 16.56269], [4.875312, 4.548388, 17.868037], [4.875933, 8.038533, 17.677891], [-0.087003, 2.961252, 0.676371], [-0.087209, 6.449835, 0.487212], [6.090948, 4.782746, 1.791263], [4.854623, 0.682609, 1.644668], [-0.088201, 6.597793, 2.930027], [6.089465, 2.501862, 2.743699], [4.857948, 0.812157, 4.1051], [-0.089412, 4.348765, 3.871771], [1.172602, 8.349226, 13.217182], [6.110114, 4.819874, 13.295583], [4.871916, 2.954545, 12.073276], [4.870832, 6.543757, 12.063367], [6.101966, 4.801752, 10.856181], [-1.317669, 8.320162, 10.881801], [-0.080924, 6.609129, 9.647437], [6.097281, 2.585188, 9.899787], [-1.312022, 8.419448, 8.479716], [4.865821, 4.377098, 8.718327], [6.110111, 2.678221, 7.480288], [6.097927, 6.200842, 7.512807], [-0.084448, 4.464898, 6.299298], [-0.101718, 8.050335, 6.289346], [6.091664, 6.183636, 5.062378], [6.094357, 2.652051, 5.145494]]}}, {"cell": "(10-13) twin boundary with one Cu", "site": "in place of one Co, 0.0 Å from site 5, with like sites only 2.47 Å apart, 12 neighbours at 2.43–2.48 Å and the next at 3.46", "energy_from_the_grain_eV": 0.023, "dft_version": "0.2.0", "k_mesh": [5, 4, 2], "energy_eV": -494123.4344746427, "stress_GPa": [[1.0669, -0.045, 0.0242], [-0.045, -0.5623, 0.5906], [0.0242, 0.5906, -1.4291]], "total_site_moment_bohr_magnetons": 181.14, "start_made_by": "relaxation in the learned potential PET-OMat", "start_angstrom": {"symbols": ["Co", "Co", "Co", "Co", "Co", "Co", "Co", "Co", "Co", "Co", "Co", "Co", "Co", "Co", "Co", "Co", "Co", "Co", "Co", "Co", "Co", "Co", "Co", "Co", "Co", "Co", "Co", "Co", "Co", "Co", "Co", "Co", "Co", "Co", "Co", "Co", "Co", "Co", "Co", "Co", "Co", "Co", "Co", "Co", "Co", "Co", "Co", "Co", "Co", "Co", "Co", "Co", "Co", "Co", "Co", "Co", "Co", "Co", "Co", "Co", "Co", "Co", "Co", "Co", "Co", "Co", "Co", "Co", "Co", "Co", "Co", "Co", "Co", "Co", "Co", "Co", "Co", "Co", "Co", "Co", "Co", "Co", "Co", "Cu", "Co", "Co", "Co", "Co", "Co", "Co", "Co", "Co", "Co", "Co", "Co", "Co"], "cell": [[7.4136, 0.0, 0.0], [-1.2356, 7.573413, 0.0], [-1.215007, 3.408036, 18.323157]], "positions": [[-0.065262, 6.653496, 14.477526], [2.403713, 10.192181, 14.244328], [1.169027, 8.494923, 15.616725], [-0.067013, 4.39995, 15.420053], [2.404022, 10.309522, 16.725896], [1.169739, 6.217971, 16.557379], [-0.065654, 4.548208, 17.872618], [-0.066214, 8.038892, 17.680264], [2.38453, 2.960575, 0.679773], [2.383626, 6.451192, 0.488724], [1.148391, 4.780364, 1.801401], [-0.086796, 0.689172, 1.634512], [2.384913, 6.598805, 2.940043], [1.149052, 2.501868, 2.743995], [-0.086897, 0.806399, 4.114388], [2.383116, 4.346897, 3.880321], [3.632052, 8.37361, 13.210221], [1.167866, 4.822655, 13.30179], [-0.073962, 2.972401, 12.069045], [-0.049147, 6.539322, 12.058252], [1.161379, 4.802906, 10.84228], [1.153402, 8.328235, 10.878078], [2.392569, 6.617152, 9.642837], [1.157987, 2.587203, 9.899319], [1.158155, 8.404806, 8.457597], [-0.075495, 4.382557, 8.717785], [1.161662, 2.670601, 7.478872], [1.156164, 6.18721, 7.513977], [2.3884, 4.450146, 6.299001], [2.388066, 8.034449, 6.28921], [1.150327, 6.169846, 5.062347], [1.144275, 2.641415, 5.14828], [2.40671, 6.654767, 14.476902], [4.877224, 10.194382, 14.245138], [3.639936, 8.499219, 15.617495], [2.404253, 4.40287, 15.421767], [4.876358, 10.31034, 16.726806], [3.640652, 6.220959, 16.558654], [2.405606, 4.548237, 17.87318], [2.404369, 8.038799, 17.680548], [4.855893, 2.961107, 0.680697], [4.854741, 6.451486, 0.4885], [3.619621, 4.780331, 1.801356], [2.384355, 0.689067, 1.634613], [4.856171, 6.59878, 2.939987], [3.620169, 2.501747, 2.743917], [2.384279, 0.806365, 4.11402], [4.854343, 4.346797, 3.88021], [-1.287444, 8.369721, 13.20985], [3.632453, 4.815868, 13.30968], [2.398077, 2.959018, 12.068846], [2.376194, 6.540524, 12.057718], [3.625538, 4.796475, 10.834359], [3.613315, 8.34514, 10.880366], [4.862263, 6.619164, 9.622822], [3.628616, 2.590143, 9.900595], [3.628566, 8.409662, 8.455563], [2.395498, 4.385382, 8.715188], [3.631247, 2.670127, 7.478263], [3.627137, 6.19025, 7.512975], [4.859522, 4.450625, 6.299439], [4.859869, 8.035914, 6.290445], [3.621706, 6.170354, 5.061595], [3.615417, 2.64143, 5.148077], [4.87664, 6.6546, 14.496702], [-0.067195, 10.19017, 14.245757], [-1.301724, 8.499469, 15.616671], [4.875053, 4.398492, 15.42561], [-0.065925, 10.310124, 16.72589], [-1.301572, 6.221054, 16.558064], [4.876618, 4.549024, 17.872694], [4.875816, 8.039994, 17.679425], [-0.086667, 2.961008, 0.6803], [-0.08733, 6.451103, 0.488608], [6.090851, 4.780443, 1.80118], [4.855692, 0.68912, 1.634863], [-0.086267, 6.598844, 2.940041], [6.091619, 2.501859, 2.744198], [4.855588, 0.806523, 4.114315], [-0.088118, 4.347097, 3.880446], [1.172117, 8.356708, 13.213751], [6.113416, 4.817907, 13.311779], [4.872258, 2.974921, 12.068848], [4.869148, 6.554821, 12.057351], [6.107107, 4.798036, 10.833408], [-1.305331, 8.342387, 10.880232], [-0.079399, 6.615973, 9.642855], [6.102656, 2.592268, 9.900116], [-1.312487, 8.409791, 8.456634], [4.866367, 4.381702, 8.712927], [6.103764, 2.670905, 7.478366], [6.09884, 6.190348, 7.512951], [-0.082871, 4.449544, 6.299993], [-0.082104, 8.03501, 6.28985], [6.092879, 6.170113, 5.061838], [6.086654, 2.641644, 5.148214]]}, "relaxed_by_dft_angstrom": {"symbols": ["Co", "Co", "Co", "Co", "Co", "Co", "Co", "Co", "Co", "Co", "Co", "Co", "Co", "Co", "Co", "Co", "Co", "Co", "Co", "Co", "Co", "Co", "Co", "Co", "Co", "Co", "Co", "Co", "Co", "Co", "Co", "Co", "Co", "Co", "Co", "Co", "Co", "Co", "Co", "Co", "Co", "Co", "Co", "Co", "Co", "Co", "Co", "Co", "Co", "Co", "Co", "Co", "Co", "Co", "Co", "Co", "Co", "Co", "Co", "Co", "Co", "Co", "Co", "Co", "Co", "Co", "Co", "Co", "Co", "Co", "Co", "Co", "Co", "Co", "Co", "Co", "Co", "Co", "Co", "Co", "Co", "Co", "Co", "Cu", "Co", "Co", "Co", "Co", "Co", "Co", "Co", "Co", "Co", "Co", "Co", "Co"], "cell": [[7.4136, 0.0, 0.0], [-1.2356, 7.573413, 0.0], [-1.215007, 3.408036, 18.323157]], "positions": [[-0.057686, 6.653894, 14.482043], [2.401286, 10.1918, 14.242597], [1.168961, 8.494735, 15.614303], [-0.071006, 4.40389, 15.411291], [2.402714, 10.306507, 16.728586], [1.168041, 6.211587, 16.56879], [-0.067026, 4.547035, 17.872578], [-0.067327, 8.041884, 17.676328], [2.383807, 2.960546, 0.681908], [2.382602, 6.451703, 0.489978], [1.148655, 4.780532, 1.800113], [-0.086612, 0.68976, 1.637269], [2.385242, 6.600509, 2.937135], [1.148584, 2.505242, 2.745902], [-0.086762, 0.809605, 4.114964], [2.383424, 4.351311, 3.88004], [3.646407, 8.354, 13.216556], [1.166972, 4.822063, 13.299915], [-0.068496, 2.963285, 12.06786], [-0.065237, 6.541999, 12.059244], [1.160054, 4.80262, 10.845078], [1.154528, 8.327537, 10.879371], [2.386667, 6.616176, 9.639438], [1.159827, 2.587965, 9.89732], [1.159289, 8.407591, 8.459879], [-0.077985, 4.392042, 8.727223], [1.162398, 2.677726, 7.485268], [1.156222, 6.192163, 7.502804], [2.388829, 4.453448, 6.299012], [2.389523, 8.038664, 6.291111], [1.149872, 6.175692, 5.063021], [1.144297, 2.646962, 5.148687], [2.396623, 6.651473, 14.482279], [4.874261, 10.194669, 14.238808], [3.63721, 8.496476, 15.619866], [2.406148, 4.404642, 15.412785], [4.877713, 10.306146, 16.72779], [3.640143, 6.223247, 16.549527], [2.406051, 4.54765, 17.873768], [2.404555, 8.038279, 17.679843], [4.855669, 2.960476, 0.678534], [4.854667, 6.454849, 0.485022], [3.620126, 4.780387, 1.800837], [2.383874, 0.690691, 1.636645], [4.85662, 6.599955, 2.939087], [3.620895, 2.505331, 2.743905], [2.384342, 0.809673, 4.115067], [4.854775, 4.353004, 3.877565], [-1.304235, 8.3587, 13.212608], [3.633906, 4.813721, 13.306314], [2.395487, 2.953126, 12.068291], [2.392354, 6.539915, 12.059209], [3.626247, 4.793616, 10.839766], [3.626901, 8.328901, 10.874157], [4.863821, 6.607694, 9.627604], [3.626742, 2.589987, 9.900628], [3.630602, 8.411618, 8.455168], [2.396533, 4.394185, 8.724925], [3.631125, 2.669894, 7.476416], [3.627555, 6.197379, 7.517628], [4.859732, 4.455652, 6.297055], [4.859996, 8.041776, 6.290062], [3.621298, 6.176892, 5.065649], [3.616801, 2.647772, 5.145247], [4.876192, 6.645389, 14.494037], [-0.063732, 10.188268, 14.248416], [-1.300841, 8.498049, 15.614828], [4.874725, 4.387445, 15.439567], [-0.066764, 10.31332, 16.721873], [-1.302725, 6.223392, 16.549313], [4.876466, 4.548877, 17.873965], [4.875541, 8.039531, 17.680664], [-0.086248, 2.960816, 0.678475], [-0.086801, 6.451868, 0.490292], [6.091357, 4.780607, 1.800409], [4.854911, 0.689315, 1.637547], [-0.086379, 6.600785, 2.937188], [6.091545, 2.505873, 2.741988], [4.8554, 0.809373, 4.114393], [-0.087789, 4.351848, 3.880203], [1.172723, 8.354279, 13.212182], [6.113585, 4.815736, 13.306656], [4.871273, 2.947716, 12.065855], [4.870472, 6.542301, 12.061017], [6.106954, 4.795502, 10.838098], [-1.317782, 8.333318, 10.873966], [-0.07192, 6.616889, 9.641094], [6.099782, 2.596854, 9.904175], [-1.311869, 8.412268, 8.459062], [4.866201, 4.373202, 8.698336], [6.107451, 2.671667, 7.475642], [6.099666, 6.197118, 7.51839], [-0.081534, 4.45274, 6.300482], [-0.083193, 8.04262, 6.29416], [6.092597, 6.177179, 5.066457], [6.086871, 2.648584, 5.143889]]}}, {"cell": "(10-13) twin boundary with one Cu", "site": "in place of one Co, 0.0 Å from site 1, with like sites only 2.33 Å apart, 11 neighbours at 2.37–2.49 Å and the next at 3.38", "energy_from_the_grain_eV": 0.054, "dft_version": "0.2.0", "k_mesh": [5, 4, 2], "energy_eV": -494123.40313565155, "stress_GPa": [[1.1923, -0.0469, 0.0195], [-0.0469, -0.4845, 0.5687], [0.0195, 0.5687, -1.6019]], "total_site_moment_bohr_magnetons": 181.03, "start_made_by": "relaxation in the learned potential PET-OMat", "start_angstrom": {"symbols": ["Co", "Co", "Co", "Co", "Co", "Co", "Co", "Co", "Co", "Co", "Co", "Co", "Co", "Co", "Co", "Co", "Co", "Co", "Co", "Co", "Co", "Co", "Co", "Co", "Co", "Co", "Co", "Co", "Co", "Co", "Co", "Co", "Co", "Co", "Co", "Co", "Co", "Co", "Co", "Co", "Co", "Co", "Co", "Co", "Co", "Co", "Co", "Co", "Co", "Co", "Co", "Co", "Co", "Co", "Co", "Co", "Co", "Co", "Co", "Co", "Co", "Co", "Co", "Cu", "Co", "Co", "Co", "Co", "Co", "Co", "Co", "Co", "Co", "Co", "Co", "Co", "Co", "Co", "Co", "Co", "Co", "Co", "Co", "Co", "Co", "Co", "Co", "Co", "Co", "Co", "Co", "Co", "Co", "Co", "Co", "Co"], "cell": [[7.4136, 0.0, 0.0], [-1.2356, 7.573413, 0.0], [-1.215007, 3.408036, 18.323157]], "positions": [[-0.065057, 6.653963, 14.478945], [2.404518, 10.193362, 14.244988], [1.168863, 8.498793, 15.614701], [-0.067256, 4.401135, 15.419248], [2.405373, 10.310517, 16.723422], [1.169441, 6.21935, 16.556984], [-0.06594, 4.548301, 17.869552], [-0.066376, 8.03901, 17.677196], [2.385221, 2.958671, 0.679197], [2.383427, 6.450606, 0.484106], [1.148763, 4.780222, 1.800552], [-0.086894, 0.69161, 1.631459], [2.383988, 6.591453, 2.936913], [1.149245, 2.501469, 2.743375], [-0.086159, 0.799479, 4.108821], [2.381763, 4.356996, 3.869611], [3.643933, 8.358435, 13.210926], [1.166501, 4.830469, 13.298665], [-0.072664, 2.964396, 12.068621], [-0.072716, 6.550216, 12.058828], [1.158802, 4.810923, 10.849815], [1.151748, 8.330221, 10.882896], [2.391224, 6.620095, 9.64291], [1.157147, 2.591305, 9.89954], [1.1564, 8.408817, 8.461763], [-0.077118, 4.381694, 8.719367], [1.163801, 2.669864, 7.476502], [1.155163, 6.188473, 7.51171], [2.381949, 4.454214, 6.308255], [2.38896, 8.01264, 6.304834], [1.149593, 6.169184, 5.061168], [1.119992, 2.640046, 5.146493], [2.406203, 6.65387, 14.479067], [4.875734, 10.193635, 14.244434], [3.640389, 8.498482, 15.614057], [2.404057, 4.400987, 15.419153], [4.876145, 10.310301, 16.72384], [3.641087, 6.219115, 16.556985], [2.40573, 4.547835, 17.869359], [2.405075, 8.03805, 17.676442], [4.856117, 2.958424, 0.679128], [4.85611, 6.451583, 0.485776], [3.620532, 4.782468, 1.791795], [2.384756, 0.687309, 1.63031], [4.858186, 6.595488, 2.940273], [3.620488, 2.503398, 2.727517], [2.378132, 0.79129, 4.102801], [4.857197, 4.358743, 3.869691], [-1.298254, 8.358182, 13.210229], [3.637885, 4.830272, 13.29832], [2.397542, 2.965866, 12.071229], [2.398487, 6.549706, 12.058853], [3.631034, 4.811676, 10.849027], [3.624887, 8.330434, 10.882656], [4.862465, 6.619226, 9.641755], [3.628744, 2.588685, 9.902607], [3.629302, 8.408842, 8.460502], [2.390621, 4.390426, 8.725251], [3.630664, 2.692095, 7.528999], [3.627077, 6.187811, 7.514239], [4.866425, 4.453092, 6.30939], [4.858216, 8.035933, 6.290451], [3.622352, 6.165359, 5.064572], [3.618145, 2.622047, 5.163269], [4.877388, 6.654209, 14.478751], [-0.066947, 10.19365, 14.244701], [-1.30208, 8.498559, 15.614043], [4.875564, 4.401425, 15.418488], [-0.066688, 10.310451, 16.723916], [-1.301465, 6.219766, 16.557298], [4.877376, 4.5486, 17.868885], [4.875726, 8.039164, 17.6764], [-0.08663, 2.961941, 0.678524], [-0.087742, 6.450554, 0.486594], [6.091247, 4.776986, 1.799064], [4.856171, 0.686693, 1.629998], [-0.085793, 6.599611, 2.93815], [6.090721, 2.500461, 2.743857], [4.861823, 0.788132, 4.103229], [-0.087626, 4.352956, 3.876726], [1.173071, 8.357965, 13.211986], [6.109455, 4.830405, 13.298533], [4.870721, 2.965887, 12.070925], [4.870157, 6.549618, 12.058682], [6.10327, 4.811203, 10.849546], [-1.317934, 8.329755, 10.879238], [-0.079781, 6.615654, 9.642279], [6.100788, 2.591355, 9.899468], [-1.31396, 8.409785, 8.457496], [4.870149, 4.389126, 8.725988], [6.097278, 2.669394, 7.476224], [6.09886, 6.188856, 7.512147], [-0.083203, 4.452357, 6.30505], [-0.081776, 8.037327, 6.290195], [6.094178, 6.173058, 5.064693], [6.115266, 2.639512, 5.145862]]}, "relaxed_by_dft_angstrom": {"symbols": ["Co", "Co", "Co", "Co", "Co", "Co", "Co", "Co", "Co", "Co", "Co", "Co", "Co", "Co", "Co", "Co", "Co", "Co", "Co", "Co", "Co", "Co", "Co", "Co", "Co", "Co", "Co", "Co", "Co", "Co", "Co", "Co", "Co", "Co", "Co", "Co", "Co", "Co", "Co", "Co", "Co", "Co", "Co", "Co", "Co", "Co", "Co", "Co", "Co", "Co", "Co", "Co", "Co", "Co", "Co", "Co", "Co", "Co", "Co", "Co", "Co", "Co", "Co", "Cu", "Co", "Co", "Co", "Co", "Co", "Co", "Co", "Co", "Co", "Co", "Co", "Co", "Co", "Co", "Co", "Co", "Co", "Co", "Co", "Co", "Co", "Co", "Co", "Co", "Co", "Co", "Co", "Co", "Co", "Co", "Co", "Co"], "cell": [[7.4136, 0.0, 0.0], [-1.2356, 7.573413, 0.0], [-1.215007, 3.408036, 18.323157]], "positions": [[-0.06532, 6.646379, 14.479434], [2.404724, 10.188541, 14.245317], [1.167998, 8.493072, 15.613691], [-0.067237, 4.397597, 15.42216], [2.405002, 10.302998, 16.730584], [1.168542, 6.215828, 16.558348], [-0.065611, 4.542016, 17.87387], [-0.066245, 8.037737, 17.6769], [2.384544, 2.952913, 0.68639], [2.381358, 6.45086, 0.481984], [1.150658, 4.77079, 1.810907], [-0.088466, 0.684807, 1.638904], [2.386417, 6.584904, 2.947413], [1.143259, 2.499032, 2.741567], [-0.085787, 0.796469, 4.113665], [2.384895, 4.3601, 3.870668], [3.643941, 8.350485, 13.21436], [1.167036, 4.821175, 13.295409], [-0.07231, 2.956173, 12.068887], [-0.072884, 6.544787, 12.060501], [1.15971, 4.803767, 10.852923], [1.150665, 8.328519, 10.883165], [2.392145, 6.616924, 9.640694], [1.155181, 2.593036, 9.897326], [1.156311, 8.419284, 8.471949], [-0.077078, 4.390218, 8.71935], [1.16355, 2.679711, 7.478249], [1.156939, 6.203734, 7.510115], [2.391086, 4.455775, 6.295631], [2.387122, 8.025627, 6.296112], [1.144808, 6.187093, 5.064109], [1.13146, 2.648403, 5.14598], [2.405808, 6.644299, 14.481215], [4.876108, 10.188098, 14.245848], [3.640659, 8.493273, 15.612805], [2.403833, 4.396802, 15.420802], [4.876787, 10.307925, 16.721189], [3.640118, 6.216515, 16.557674], [2.406197, 4.545097, 17.869189], [2.404658, 8.03564, 17.674041], [4.855968, 2.952447, 0.686594], [4.857964, 6.451693, 0.481177], [3.620329, 4.791012, 1.778732], [2.38411, 0.681977, 1.632018], [4.860505, 6.585747, 2.945784], [3.619867, 2.51025, 2.720472], [2.391449, 0.803157, 4.110406], [4.854273, 4.359821, 3.870008], [-1.298093, 8.350511, 13.211897], [3.638507, 4.821386, 13.295727], [2.398947, 2.958947, 12.073186], [2.398459, 6.543307, 12.058914], [3.630206, 4.804431, 10.850378], [3.624749, 8.327942, 10.881773], [4.861198, 6.616627, 9.64131], [3.627247, 2.588265, 9.898952], [3.631238, 8.419551, 8.469655], [2.390796, 4.393033, 8.718358], [3.63108, 2.697444, 7.515162], [3.626272, 6.204367, 7.508309], [4.856448, 4.451859, 6.294676], [4.864831, 8.046219, 6.294405], [3.624209, 6.206803, 5.063182], [3.617833, 2.642816, 5.147427], [4.876773, 6.645689, 14.478874], [-0.067203, 10.187697, 14.245731], [-1.302446, 8.491621, 15.614369], [4.874345, 4.397352, 15.42082], [-0.066627, 10.307033, 16.721135], [-1.30194, 6.216338, 16.555914], [4.87643, 4.546379, 17.869327], [4.875226, 8.037576, 17.676112], [-0.085653, 2.960653, 0.669886], [-0.087397, 6.445579, 0.487841], [6.091142, 4.770694, 1.809068], [4.857874, 0.684377, 1.62679], [-0.090132, 6.597425, 2.933981], [6.098026, 2.501483, 2.74041], [4.848561, 0.810226, 4.102971], [-0.086788, 4.355984, 3.880873], [1.17399, 8.349982, 13.215578], [6.110342, 4.821337, 13.294648], [4.870676, 2.959109, 12.072537], [4.870011, 6.542689, 12.058401], [6.101814, 4.803637, 10.852049], [-1.318853, 8.325194, 10.876982], [-0.077997, 6.61716, 9.643705], [6.100065, 2.592545, 9.896879], [-1.312186, 8.409358, 8.46009], [4.868562, 4.391585, 8.717971], [6.100626, 2.678798, 7.477406], [6.098887, 6.197087, 7.514734], [-0.081252, 4.460147, 6.308685], [-0.08698, 8.045826, 6.294174], [6.093849, 6.184344, 5.07016], [6.104034, 2.65005, 5.144347]]}}, {"cell": "clean Σ7(0001) twist boundary", "dft_version": "0.2.0", "k_mesh": [5, 5, 2], "energy_eV": -431046.17620130535, "stress_GPa": [[-1.3442, -0.006, 0.0108], [-0.006, -1.329, -0.0313], [0.0108, -0.0313, -3.2466]], "total_site_moment_bohr_magnetons": 160.09, "start_made_by": "relaxation in the learned potential PET-OMat", "start_angstrom": {"symbols": ["Co", "Co", "Co", "Co", "Co", "Co", "Co", "Co", "Co", "Co", "Co", "Co", "Co", "Co", "Co", "Co", "Co", "Co", "Co", "Co", "Co", "Co", "Co", "Co", "Co", "Co", "Co", "Co", "Co", "Co", "Co", "Co", "Co", "Co", "Co", "Co", "Co", "Co", "Co", "Co", "Co", "Co", "Co", "Co", "Co", "Co", "Co", "Co", "Co", "Co", "Co", "Co", "Co", "Co", "Co", "Co", "Co", "Co", "Co", "Co", "Co", "Co", "Co", "Co", "Co", "Co", "Co", "Co", "Co", "Co", "Co", "Co", "Co", "Co", "Co", "Co", "Co", "Co", "Co", "Co", "Co", "Co", "Co", "Co"], "cell": [[6.178, 2.140122, 0.0], [1.2356, 6.420366, 0.0], [1.2356, -3.56687, 24.167073]], "positions": [[3.109958, 3.232717, 21.205928], [8.099019, 4.728176, 19.216501], [3.102737, -1.06841, 21.168282], [1.842533, -1.735277, 19.167559], [4.30839, 1.082923, 21.205928], [3.066512, 0.329176, 19.167559], [5.570951, 3.195693, 21.205928], [4.329766, 2.503778, 19.193029], [5.565366, -1.063092, 21.180393], [5.607125, 4.547676, 19.216501], [6.792076, 1.072266, 21.168282], [5.461155, 0.375604, 19.216501], [8.036886, 3.227232, 21.168282], [6.844653, 2.497068, 19.167559], [0.62075, 0.366037, 1.018913], [8.038783, 4.641519, 23.182431], [1.853599, 2.504658, 1.017459], [1.856845, -1.771724, 23.183884], [3.093213, 4.64079, 1.018913], [3.09092, 0.359794, 23.183884], [4.332936, 6.784751, 1.018913], [4.329766, 2.503778, 23.198662], [4.329766, 2.503778, 1.002681], [4.326596, -1.777195, 23.182431], [5.568612, 4.647761, 1.017459], [5.56632, 0.366766, 23.182431], [6.802687, 6.77928, 1.017459], [6.805933, 2.502897, 23.183884], [0.560513, 0.27938, 4.984842], [5.549575, 1.774838, 2.995415], [1.814879, 2.510487, 5.033784], [0.622646, 1.780323, 3.033061], [3.198378, 4.631952, 4.984842], [1.867456, 3.935289, 3.033061], [3.052408, 0.459879, 4.984842], [3.094166, 6.070648, 3.02095], [4.329766, 2.503778, 5.008314], [3.088582, 1.811862, 2.995415], [5.593021, 4.678379, 5.033784], [4.351142, 3.924633, 2.995415], [6.816999, 6.742833, 5.033784], [5.556796, 6.075965, 3.033061], [1.35106, -1.677017, 15.078952], [6.196111, 0.234161, 17.068379], [4.862754, 3.838095, 15.116598], [3.460077, 3.582513, 17.117321], [7.140845, 2.893567, 15.078952], [5.698824, 2.717583, 17.117321], [3.261794, -0.125582, 15.078952], [1.858566, -0.349718, 17.091851], [6.800966, 5.357274, 15.104486], [4.126539, -1.165478, 17.068379], [2.90772, 2.2982, 15.116598], [7.609048, 4.162406, 17.068379], [5.218825, 1.375039, 15.116598], [3.830398, 1.211237, 17.117321], [2.564355, 4.742569, 11.098894], [6.095178, 0.264987, 13.102449], [4.855951, 3.824851, 11.100347], [3.448776, 3.620003, 13.100996], [7.151322, 2.913273, 11.098894], [5.736941, 2.708625, 13.100996], [3.273622, -0.144509, 11.098894], [1.858566, -0.349718, 13.086218], [6.800966, 5.357274, 11.115126], [5.38591, 5.152064, 13.102449], [2.922591, 2.298931, 11.100347], [1.508211, 2.094282, 13.102449], [5.210756, 1.387552, 11.100347], [3.803581, 1.182705, 13.100996], [2.463421, 4.773394, 7.132964], [7.308473, 6.684573, 9.122391], [4.829134, 3.796319, 7.084023], [3.440708, 3.632517, 9.084745], [1.050484, 0.84515, 7.132964], [5.751812, 2.709356, 9.084745], [4.532993, 6.173033, 7.132964], [1.858566, -0.349718, 9.096857], [6.800966, 5.357274, 7.109492], [5.397738, 5.133138, 9.122391], [2.960709, 2.289972, 7.084023], [1.518688, 2.113989, 9.122391], [5.199456, 1.425042, 7.084023], [3.796779, 1.169461, 9.084745]]}, "relaxed_by_dft_angstrom": {"symbols": ["Co", "Co", "Co", "Co", "Co", "Co", "Co", "Co", "Co", "Co", "Co", "Co", "Co", "Co", "Co", "Co", "Co", "Co", "Co", "Co", "Co", "Co", "Co", "Co", "Co", "Co", "Co", "Co", "Co", "Co", "Co", "Co", "Co", "Co", "Co", "Co", "Co", "Co", "Co", "Co", "Co", "Co", "Co", "Co", "Co", "Co", "Co", "Co", "Co", "Co", "Co", "Co", "Co", "Co", "Co", "Co", "Co", "Co", "Co", "Co", "Co", "Co", "Co", "Co", "Co", "Co", "Co", "Co", "Co", "Co", "Co", "Co", "Co", "Co", "Co", "Co", "Co", "Co", "Co", "Co", "Co", "Co", "Co", "Co"], "cell": [[6.178, 2.140122, 0.0], [1.2356, 6.420366, 0.0], [1.2356, -3.56687, 24.167073]], "positions": [[3.113488, 3.237392, 21.178122], [8.104955, 4.732617, 19.207993], [3.109112, -1.064983, 21.14821], [1.845696, -1.74068, 19.164713], [4.302576, 1.083643, 21.178122], [3.06961, 0.334617, 19.164713], [5.573234, 3.190298, 21.178122], [4.329766, 2.503778, 19.206269], [5.565366, -1.063092, 21.175832], [5.608003, 4.540315, 19.207993], [6.791856, 1.065032, 21.14821], [5.454341, 0.378523, 19.207993], [8.030731, 3.231041, 21.14821], [6.838393, 2.497031, 19.164713], [0.619379, 0.366729, 1.002921], [8.040153, 4.640826, 23.198422], [1.853692, 2.502887, 0.995248], [1.855358, -1.77269, 23.206095], [3.093298, 4.639257, 1.002921], [3.0925, 0.358989, 23.206095], [4.334221, 6.785591, 1.002921], [4.329766, 2.503778, 23.218346], [4.329766, 2.503778, 0.982997], [4.325311, -1.778036, 23.198422], [5.567032, 4.648567, 0.995248], [5.566234, 0.368299, 23.198422], [6.804175, 6.780246, 0.995248], [6.805841, 2.504668, 23.206095], [0.554578, 0.274939, 4.99335], [5.546044, 1.770163, 3.023222], [1.821139, 2.510525, 5.03663], [0.628802, 1.776515, 3.053133], [3.205192, 4.629032, 4.99335], [1.867677, 3.942524, 3.053133], [3.051529, 0.467241, 4.99335], [3.094166, 6.070648, 3.025511], [4.329766, 2.503778, 4.995074], [3.086298, 1.817257, 3.023222], [5.589923, 4.672939, 5.03663], [4.356956, 3.923913, 3.023222], [6.813837, 6.748235, 5.03663], [5.55042, 6.072539, 3.053133], [1.356725, -1.678507, 15.106758], [6.203522, 0.234343, 17.076887], [4.869883, 3.839346, 15.13667], [3.459219, 3.588715, 17.120167], [7.136722, 2.889405, 15.106758], [5.704623, 2.715225, 17.120167], [3.260251, -0.119931, 15.106758], [1.858566, -0.349718, 17.078611], [6.800966, 5.357274, 15.109048], [4.122676, -1.15915, 17.076887], [2.903072, 2.303748, 15.13667], [7.6055, 4.155896, 17.076887], [5.216344, 1.368239, 15.13667], [3.825457, 1.207394, 17.120167], [2.563706, 4.741177, 11.114885], [6.095826, 0.266379, 13.086458], [4.854928, 3.8263, 11.122559], [3.44701, 3.619842, 13.078785], [7.15044, 2.914531, 11.114885], [5.737685, 2.710235, 13.078785], [3.275152, -0.144374, 11.114885], [1.858566, -0.349718, 13.066533], [6.800966, 5.357274, 11.13481], [5.384381, 5.15193, 13.086458], [2.921848, 2.29732, 11.122559], [1.509092, 2.093025, 13.086458], [5.212523, 1.387713, 11.122559], [3.804604, 1.181256, 13.078785], [2.45601, 4.773212, 7.124457], [7.302807, 6.686062, 9.094585], [4.834076, 3.800162, 7.081176], [3.443188, 3.639317, 9.064674], [1.054032, 0.851659, 7.124457], [5.756461, 2.703808, 9.064674], [4.536856, 6.166706, 7.124457], [1.858566, -0.349718, 9.092295], [6.800966, 5.357274, 7.122733], [5.399281, 5.127486, 9.094585], [2.95491, 2.292331, 7.081176], [1.52281, 2.118151, 9.094585], [5.200313, 1.418841, 7.081176], [3.78965, 1.168209, 9.064674]]}}, {"cell": "Σ7(0001) twist boundary with one Cu", "site": "in place of one Co, 0.2 Å from site 1, with like sites only 2.26 Å apart, 10 neighbours at 2.28–2.53 Å and the next at 3.01", "energy_from_the_grain_eV": 0.117, "dft_version": "0.2.0", "k_mesh": [5, 5, 2], "energy_eV": -432545.41208294034, "stress_GPa": [[-1.3367, 0.0063, 0.0392], [0.0063, -1.3218, 0.1002], [0.0392, 0.1002, -3.4988]], "total_site_moment_bohr_magnetons": 158.11, "start_made_by": "relaxation in the learned potential PET-OMat", "start_angstrom": {"symbols": ["Co", "Co", "Co", "Co", "Co", "Co", "Co", "Co", "Co", "Co", "Co", "Co", "Co", "Co", "Co", "Co", "Co", "Co", "Co", "Co", "Co", "Co", "Co", "Co", "Co", "Co", "Co", "Co", "Cu", "Co", "Co", "Co", "Co", "Co", "Co", "Co", "Co", "Co", "Co", "Co", "Co", "Co", "Co", "Co", "Co", "Co", "Co", "Co", "Co", "Co", "Co", "Co", "Co", "Co", "Co", "Co", "Co", "Co", "Co", "Co", "Co", "Co", "Co", "Co", "Co", "Co", "Co", "Co", "Co", "Co", "Co", "Co", "Co", "Co", "Co", "Co", "Co", "Co", "Co", "Co", "Co", "Co", "Co", "Co"], "cell": [[6.178, 2.140122, 0.0], [1.2356, 6.420366, 0.0], [1.2356, -3.56687, 24.167073]], "positions": [[3.198947, 3.340861, 21.177716], [8.179172, 4.821061, 19.18639], [3.206364, -0.966517, 21.157448], [1.958672, -1.672192, 19.156875], [4.390513, 1.187358, 21.179953], [3.139353, 0.407654, 19.191022], [5.66039, 3.300313, 21.170113], [4.399, 2.603045, 19.210212], [5.664971, -0.942807, 21.179935], [5.745854, 4.672907, 19.214374], [6.90088, 1.177444, 21.153095], [5.578291, 0.542954, 19.227194], [8.121411, 3.342387, 21.154169], [6.916177, 2.607872, 19.171094], [0.714369, 0.476138, 0.993678], [8.132521, 4.749831, 23.200952], [1.950152, 2.616921, 0.993333], [1.949497, -1.664634, 23.208756], [3.193184, 4.75117, 0.999285], [3.18478, 0.468693, 23.205465], [4.430748, 6.89657, 1.001917], [4.424356, 2.614209, 23.214944], [4.42246, 2.612417, 0.987292], [4.422016, -1.668821, 23.197073], [5.65944, 4.759271, 0.994876], [5.661075, 0.477979, 23.197228], [6.897727, 6.891547, 0.996413], [6.897911, 2.614656, 23.205218], [0.680673, 0.430905, 4.982117], [5.637083, 1.879511, 3.013724], [1.92299, 2.655805, 5.030279], [0.721942, 1.905355, 3.021287], [3.297958, 4.754259, 5.007786], [1.971174, 4.060818, 3.042598], [3.207076, 0.557705, 5.020014], [3.200076, 6.181086, 2.999372], [4.389572, 2.588715, 5.000996], [3.170463, 1.920439, 3.028677], [5.640818, 4.773432, 5.04416], [4.445572, 4.02482, 3.031711], [6.906481, 6.834173, 5.027207], [5.648257, 6.17824, 3.050247], [1.265233, -1.778323, 15.125527], [6.095273, 0.079565, 17.08182], [4.778942, 3.71702, 15.142568], [3.362986, 3.496586, 17.124356], [7.051437, 2.79204, 15.116462], [5.655411, 2.594335, 17.138494], [3.174854, -0.21962, 15.115471], [1.773112, -0.431444, 17.08447], [6.700754, 5.2432, 15.115759], [3.979591, -1.305581, 17.067614], [2.810453, 2.200148, 15.14159], [7.531154, 4.069512, 17.109277], [5.137793, 1.259998, 15.1385], [3.766488, 1.128063, 17.104769], [2.471321, 4.62869, 11.127948], [6.006225, 0.156133, 13.09841], [4.762981, 3.724973, 11.13483], [3.355808, 3.515203, 13.090555], [7.060989, 2.807042, 11.130129], [5.648691, 2.604058, 13.08592], [3.184601, -0.252438, 11.131453], [1.766537, -0.457079, 13.079133], [6.708403, 5.251834, 11.14371], [5.292933, 5.044485, 13.098329], [2.835235, 2.191283, 11.13453], [1.418973, 1.987359, 13.093364], [5.123667, 1.276287, 11.138464], [3.714418, 1.076417, 13.089979], [2.387011, 4.630728, 7.104102], [7.216233, 6.585732, 9.095723], [4.772697, 3.731667, 7.081709], [3.358048, 3.528369, 9.067236], [0.927167, 0.715072, 7.238864], [5.646195, 2.59616, 9.095978], [4.406047, 6.067739, 7.119407], [1.767069, -0.471567, 9.119648], [6.734982, 5.260422, 7.124289], [5.312294, 5.030785, 9.095012], [2.867775, 2.166272, 7.10123], [1.433935, 2.01476, 9.108393], [5.091309, 1.311747, 7.091003], [3.69765, 1.051791, 9.086079]]}, "relaxed_by_dft_angstrom": {"symbols": ["Co", "Co", "Co", "Co", "Co", "Co", "Co", "Co", "Co", "Co", "Co", "Co", "Co", "Co", "Co", "Co", "Co", "Co", "Co", "Co", "Co", "Co", "Co", "Co", "Co", "Co", "Co", "Co", "Cu", "Co", "Co", "Co", "Co", "Co", "Co", "Co", "Co", "Co", "Co", "Co", "Co", "Co", "Co", "Co", "Co", "Co", "Co", "Co", "Co", "Co", "Co", "Co", "Co", "Co", "Co", "Co", "Co", "Co", "Co", "Co", "Co", "Co", "Co", "Co", "Co", "Co", "Co", "Co", "Co", "Co", "Co", "Co", "Co", "Co", "Co", "Co", "Co", "Co", "Co", "Co", "Co", "Co", "Co", "Co"], "cell": [[6.178, 2.140122, 0.0], [1.2356, 6.420366, 0.0], [1.2356, -3.56687, 24.167073]], "positions": [[3.191208, 3.340458, 21.183959], [8.176001, 4.818129, 19.188165], [3.20317, -0.972256, 21.164673], [1.947276, -1.675504, 19.138714], [4.386755, 1.180365, 21.196915], [3.139228, 0.398579, 19.188863], [5.65132, 3.297196, 21.185021], [4.389875, 2.605818, 19.209466], [5.658349, -0.946578, 21.18429], [5.741321, 4.670853, 19.2122], [6.899396, 1.176063, 21.157237], [5.57214, 0.539657, 19.231846], [8.11974, 3.340037, 21.159729], [6.920443, 2.601116, 19.188328], [0.711049, 0.47688, 0.980385], [8.130044, 4.744115, 23.199317], [1.948219, 2.610708, 1.00753], [1.946611, -1.663968, 23.201789], [3.184158, 4.754727, 1.010389], [3.182372, 0.464353, 23.203362], [4.427117, 6.895484, 1.01807], [4.42201, 2.613791, 23.208803], [4.421682, 2.61713, 0.999102], [4.420596, -1.670185, 23.194216], [5.660224, 4.756979, 1.014098], [5.65841, 0.476461, 23.19539], [6.894362, 6.891867, 1.017863], [6.894897, 2.61047, 23.209051], [0.675852, 0.427882, 4.985525], [5.644179, 1.888836, 2.999277], [1.907398, 2.639031, 5.045535], [0.716034, 1.90445, 3.023245], [3.293516, 4.774134, 4.99814], [1.971949, 4.0488, 3.026728], [3.189724, 0.565748, 5.019066], [3.184127, 6.187249, 3.005506], [4.394247, 2.596185, 5.008645], [3.174566, 1.921344, 3.019381], [5.646058, 4.767265, 5.042746], [4.433592, 4.031082, 3.0145], [6.914527, 6.834523, 5.006061], [5.646239, 6.17785, 3.055384], [1.268377, -1.768257, 15.11624], [6.095908, 0.086841, 17.084065], [4.780961, 3.717708, 15.143287], [3.371865, 3.496411, 17.110503], [7.049537, 2.799184, 15.122406], [5.658493, 2.606824, 17.160806], [3.179597, -0.215683, 15.104053], [1.769865, -0.421866, 17.089227], [6.705001, 5.250601, 15.116947], [3.984791, -1.296278, 17.064497], [2.810918, 2.20196, 15.140823], [7.534941, 4.076017, 17.109442], [5.142273, 1.265669, 15.13564], [3.774827, 1.1313, 17.108426], [2.473775, 4.629455, 11.129385], [6.007991, 0.158011, 13.102309], [4.767482, 3.723533, 11.128648], [3.361719, 3.517535, 13.093373], [7.064154, 2.806995, 11.119074], [5.650958, 2.605693, 13.085362], [3.185023, -0.248803, 11.129176], [1.767529, -0.455214, 13.079144], [6.707921, 5.251847, 11.140247], [5.296385, 5.046897, 13.100469], [2.837517, 2.192205, 11.13017], [1.423784, 1.989466, 13.089617], [5.129047, 1.276493, 11.131546], [3.717968, 1.077176, 13.092071], [2.397433, 4.61235, 7.096501], [7.223174, 6.592282, 9.091177], [4.768975, 3.723364, 7.076231], [3.361553, 3.524256, 9.061827], [0.943956, 0.706189, 7.234118], [5.646227, 2.594642, 9.09375], [4.41597, 6.06867, 7.117352], [1.772713, -0.474501, 9.111234], [6.730181, 5.256024, 7.114999], [5.320432, 5.028563, 9.094301], [2.872562, 2.166135, 7.114436], [1.432227, 2.012637, 9.120151], [5.096339, 1.307779, 7.07228], [3.702709, 1.045737, 9.084475]]}}, {"cell": "Σ7(0001) twist boundary with one Cu", "site": "in place of one Co, 0.1 Å from site 3, 12 neighbours at 2.43–2.51 Å and the next at 3.50", "energy_from_the_grain_eV": 0.134, "dft_version": "0.2.0", "k_mesh": [5, 5, 2], "energy_eV": -432545.3959675456, "stress_GPa": [[-1.5075, -0.0069, 0.0101], [-0.0069, -1.4899, -0.0312], [0.0101, -0.0312, -3.3197]], "total_site_moment_bohr_magnetons": 158.17, "start_made_by": "relaxation in the learned potential PET-OMat", "start_angstrom": {"symbols": ["Co", "Co", "Co", "Co", "Co", "Co", "Co", "Co", "Co", "Co", "Co", "Co", "Co", "Co", "Co", "Co", "Co", "Co", "Co", "Co", "Co", "Co", "Co", "Co", "Co", "Co", "Co", "Co", "Co", "Co", "Co", "Co", "Co", "Co", "Co", "Co", "Cu", "Co", "Co", "Co", "Co", "Co", "Co", "Co", "Co", "Co", "Co", "Co", "Co", "Co", "Co", "Co", "Co", "Co", "Co", "Co", "Co", "Co", "Co", "Co", "Co", "Co", "Co", "Co", "Co", "Co", "Co", "Co", "Co", "Co", "Co", "Co", "Co", "Co", "Co", "Co", "Co", "Co", "Co", "Co", "Co", "Co", "Co", "Co"], "cell": [[6.178, 2.140122, 0.0], [1.2356, 6.420366, 0.0], [1.2356, -3.56687, 24.167073]], "positions": [[3.115939, 3.238417, 21.180984], [8.107662, 4.733361, 19.211743], [3.111324, -1.064218, 21.150713], [1.847854, -1.73978, 19.168715], [4.30458, 1.084439, 21.180984], [3.071869, 0.335221, 19.168715], [5.575661, 3.190823, 21.180984], [4.33206, 2.50456, 19.210502], [5.56766, -1.06231, 21.177964], [5.610057, 4.540758, 19.211743], [6.794176, 1.065893, 21.150713], [5.456461, 0.379681, 19.211743], [8.033081, 3.23176, 21.150713], [6.840857, 2.497871, 19.168715], [0.618614, 0.368968, 1.003109], [8.042979, 4.640321, 23.198635], [1.853435, 2.500615, 0.998835], [1.856912, -1.771394, 23.206925], [3.095859, 4.636661, 1.003109], [3.094718, 0.358872, 23.206925], [4.339307, 6.788293, 1.003109], [4.33206, 2.50456, 23.220426], [4.33206, 2.50456, 0.973722], [4.326224, -1.777073, 23.198635], [5.567956, 4.653084, 0.998835], [5.569375, 0.370185, 23.198635], [6.810389, 6.780346, 0.998835], [6.80895, 2.505833, 23.206925], [0.589939, 0.260808, 4.975346], [5.548677, 1.768598, 3.009333], [1.810088, 2.50449, 5.058454], [0.628196, 1.780867, 3.061484], [3.203868, 4.665907, 4.975346], [1.868328, 3.939009, 3.061484], [3.024374, 0.446843, 4.975346], [3.09646, 6.07143, 3.000062], [4.33206, 2.50456, 5.030802], [3.08639, 1.818918, 3.009333], [5.592986, 4.688686, 5.058454], [4.361112, 3.926162, 3.009333], [6.828707, 6.740868, 5.058454], [5.557256, 6.074046, 3.061484], [1.359219, -1.677843, 15.113726], [6.206146, 0.235018, 17.082459], [4.872236, 3.840191, 15.143537], [3.461535, 3.58925, 17.125896], [7.138814, 2.890073, 15.113726], [5.706692, 2.71611, 17.125896], [3.262547, -0.118918, 15.113726], [1.86086, -0.348936, 17.084184], [6.80326, 5.358056, 15.116228], [4.124897, -1.158029, 17.082459], [2.905282, 2.304549, 15.143537], [7.607537, 4.156445, 17.082459], [5.218663, 1.368938, 15.143537], [3.827952, 1.208318, 17.125896], [2.565835, 4.74458, 11.125476], [6.098466, 0.266677, 13.094839], [4.85855, 3.828035, 11.133183], [3.449488, 3.620796, 13.086975], [7.155086, 2.914144, 11.125476], [5.740036, 2.710771, 13.086975], [3.275258, -0.145045, 11.125476], [1.86086, -0.348936, 13.076162], [6.80326, 5.358056, 11.143859], [5.38692, 5.153254, 13.094839], [2.922653, 2.298775, 11.133183], [1.510793, 2.093748, 13.094839], [5.214977, 1.386869, 11.133183], [3.806656, 1.182112, 13.086975], [2.469575, 4.764749, 7.121173], [7.309937, 6.686647, 9.101308], [4.838039, 3.809832, 7.120402], [3.443693, 3.641513, 9.083776], [1.042683, 0.847302, 7.121173], [5.760875, 2.705431, 9.083776], [4.541521, 6.181872, 7.121173], [1.86086, -0.348936, 9.091194], [6.80326, 5.358056, 7.142104], [5.399326, 5.132554, 9.101308], [2.948671, 2.290114, 7.120402], [1.522516, 2.114842, 9.101308], [5.209471, 1.413733, 7.120402], [3.791613, 1.166734, 9.083776]]}, "relaxed_by_dft_angstrom": {"symbols": ["Co", "Co", "Co", "Co", "Co", "Co", "Co", "Co", "Co", "Co", "Co", "Co", "Co", "Co", "Co", "Co", "Co", "Co", "Co", "Co", "Co", "Co", "Co", "Co", "Co", "Co", "Co", "Co", "Co", "Co", "Co", "Co", "Co", "Co", "Co", "Co", "Cu", "Co", "Co", "Co", "Co", "Co", "Co", "Co", "Co", "Co", "Co", "Co", "Co", "Co", "Co", "Co", "Co", "Co", "Co", "Co", "Co", "Co", "Co", "Co", "Co", "Co", "Co", "Co", "Co", "Co", "Co", "Co", "Co", "Co", "Co", "Co", "Co", "Co", "Co", "Co", "Co", "Co", "Co", "Co", "Co", "Co", "Co", "Co"], "cell": [[6.178, 2.140122, 0.0], [1.2356, 6.420366, 0.0], [1.2356, -3.56687, 24.167073]], "positions": [[3.116445, 3.238809, 21.188213], [8.107515, 4.734774, 19.213246], [3.111071, -1.063399, 21.155104], [1.847875, -1.739382, 19.169306], [4.303989, 1.084682, 21.188213], [3.071514, 0.335041, 19.169306], [5.575746, 3.190189, 21.188213], [4.33206, 2.50456, 19.210952], [5.56766, -1.06231, 21.188267], [5.611355, 4.540179, 19.213246], [6.795012, 1.065702, 21.155104], [5.455311, 0.378848, 19.213246], [8.032497, 3.231131, 21.155104], [6.841191, 2.497654, 19.169306], [0.615601, 0.368675, 1.018807], [8.044219, 4.639212, 23.195296], [1.85727, 2.502621, 1.012911], [1.85889, -1.77054, 23.206965], [3.09762, 4.634198, 1.018807], [3.09299, 0.360159, 23.206965], [4.340559, 6.791049, 1.018807], [4.33206, 2.50456, 23.225209], [4.33206, 2.50456, 0.958235], [4.324644, -1.777591, 23.195296], [5.567776, 4.648759, 1.012911], [5.569717, 0.371813, 23.195296], [6.806733, 6.782664, 1.012911], [6.8087, 2.503693, 23.206965], [0.582723, 0.257855, 4.972324], [5.539944, 1.771481, 3.013483], [1.821286, 2.516404, 5.052773], [0.636588, 1.785291, 3.048755], [3.210031, 4.661134, 4.972324], [1.860301, 3.944065, 3.048755], [3.025426, 0.454567, 4.972324], [3.09646, 6.07143, 3.001537], [4.33206, 2.50456, 5.058597], [3.093254, 1.825041, 3.013483], [5.597705, 4.673032, 5.052773], [4.362982, 3.917157, 3.013483], [6.812789, 6.744609, 5.052773], [5.556891, 6.064567, 3.048755], [1.358713, -1.678176, 15.112283], [6.206031, 0.235065, 17.083786], [4.871385, 3.839994, 15.141531], [3.461488, 3.58907, 17.127218], [7.138779, 2.890677, 15.112283], [5.70656, 2.716242, 17.127218], [3.263088, -0.119189, 15.112283], [1.86086, -0.348936, 17.085589], [6.80326, 5.358056, 15.116417], [4.124914, -1.158153, 17.083786], [2.905878, 2.303912, 15.141531], [7.607635, 4.156522, 17.083786], [5.218917, 1.369773, 15.141531], [3.828132, 1.208367, 17.127218], [2.567245, 4.745457, 11.123085], [6.099005, 0.266772, 13.095058], [4.858894, 3.826555, 11.127439], [3.449432, 3.621121, 13.08637], [7.155142, 2.912485, 11.123085], [5.740344, 2.710657, 13.08637], [3.273793, -0.144264, 11.123085], [1.86086, -0.348936, 13.079848], [6.80326, 5.358056, 11.140392], [5.386568, 5.153673, 13.095058], [2.923762, 2.299814, 11.127439], [1.510607, 2.093233, 13.095058], [5.213524, 1.38731, 11.127439], [3.806404, 1.181901, 13.08637], [2.465258, 4.758814, 7.110499], [7.314276, 6.684273, 9.10579], [4.829861, 3.812485, 7.1137], [3.441917, 3.63993, 9.078968], [1.039702, 0.854008, 7.110499], [5.760391, 2.707761, 9.078968], [4.54882, 6.181101, 7.110499], [1.86086, -0.348936, 9.070771], [6.80326, 5.358056, 7.143751], [5.399214, 5.137499, 9.10579], [2.950463, 2.281705, 7.1137], [1.51829, 2.112272, 9.10579], [5.215856, 1.419489, 7.1137], [3.793872, 1.165988, 9.078968]]}}, {"cell": "Σ7(0001) twist boundary with one Cu", "site": "in place of one Co, 0.1 Å from site 2, with like sites only 2.35 Å apart, 12 neighbours at 2.35–2.74 Å and the next at 3.18", "energy_from_the_grain_eV": 0.151, "dft_version": "0.2.0", "k_mesh": [5, 5, 2], "energy_eV": -432545.37829231174, "stress_GPa": [[-1.5947, -0.0306, -0.1356], [-0.0306, -1.396, -0.071], [-0.1356, -0.071, -3.3747]], "total_site_moment_bohr_magnetons": 158.17, "start_made_by": "relaxation in the learned potential PET-OMat", "start_angstrom": {"symbols": ["Co", "Co", "Co", "Co", "Co", "Co", "Co", "Co", "Co", "Co", "Co", "Co", "Co", "Co", "Co", "Co", "Co", "Co", "Co", "Co", "Co", "Co", "Co", "Co", "Co", "Co", "Co", "Co", "Co", "Co", "Co", "Co", "Co", "Co", "Co", "Co", "Co", "Co", "Cu", "Co", "Co", "Co", "Co", "Co", "Co", "Co", "Co", "Co", "Co", "Co", "Co", "Co", "Co", "Co", "Co", "Co", "Co", "Co", "Co", "Co", "Co", "Co", "Co", "Co", "Co", "Co", "Co", "Co", "Co", "Co", "Co", "Co", "Co", "Co", "Co", "Co", "Co", "Co", "Co", "Co", "Co", "Co", "Co", "Co"], "cell": [[6.178, 2.140122, 0.0], [1.2356, 6.420366, 0.0], [1.2356, -3.56687, 24.167073]], "positions": [[3.076508, 3.208088, 21.18126], [8.068377, 4.711901, 19.221102], [3.06865, -1.090524, 21.150091], [1.806909, -1.759268, 19.17584], [4.265648, 1.055469, 21.179727], [3.044267, 0.322415, 19.163768], [5.536911, 3.16226, 21.180438], [4.302286, 2.482516, 19.210368], [5.523146, -1.094072, 21.178403], [5.556571, 4.515558, 19.208449], [6.749446, 1.035271, 21.153514], [5.41933, 0.344314, 19.206017], [7.992989, 3.201527, 21.152107], [6.8105, 2.470818, 19.169537], [0.571622, 0.324822, 1.005296], [7.994912, 4.606748, 23.198417], [1.804305, 2.458181, 0.997945], [1.811035, -1.808489, 23.206721], [3.040832, 4.595807, 1.003482], [3.046852, 0.323507, 23.207338], [4.282707, 6.743418, 1.006172], [4.284927, 2.467415, 23.218832], [4.278792, 2.460947, 0.985788], [4.279291, -1.814066, 23.199601], [5.518089, 4.608195, 0.986278], [5.519491, 0.331269, 23.200267], [6.751341, 6.743115, 0.994395], [6.760078, 2.470049, 23.207351], [0.509627, 0.211883, 5.025431], [5.496252, 1.727782, 3.027406], [1.78364, 2.448799, 5.041926], [0.576112, 1.725469, 3.038454], [3.091346, 4.517815, 4.96217], [1.79534, 3.889368, 3.042443], [2.951544, 0.41444, 5.006599], [3.034781, 6.01593, 3.029318], [4.277452, 2.443295, 4.997902], [3.035697, 1.766378, 3.030643], [5.517224, 4.633446, 5.046728], [4.29984, 3.877459, 3.002789], [6.756459, 6.72817, 5.042491], [5.495197, 6.035658, 3.036757], [1.400095, -1.65123, 15.115004], [6.239135, 0.266732, 17.091502], [4.91436, 3.872921, 15.141247], [3.500231, 3.614352, 17.13075], [7.180431, 2.917108, 15.111883], [5.73204, 2.743339, 17.118378], [3.303355, -0.092034, 15.115983], [1.89099, -0.333202, 17.08492], [6.848426, 5.388515, 15.116335], [4.17552, -1.131072, 17.084879], [2.95081, 2.334261, 15.144267], [7.650253, 4.173566, 17.072125], [5.259293, 1.397688, 15.145656], [3.857481, 1.220994, 17.128977], [2.619304, 4.788153, 11.125104], [6.145926, 0.304324, 13.095783], [4.911397, 3.869129, 11.134007], [3.496401, 3.657607, 13.086428], [7.208055, 2.958904, 11.127688], [5.786723, 2.74659, 13.087119], [3.332253, -0.098993, 11.125853], [1.909516, -0.313426, 13.075964], [6.861289, 5.401421, 11.144216], [5.435837, 5.189803, 13.094274], [2.977917, 2.339549, 11.13402], [1.559211, 2.130141, 13.096368], [5.268922, 1.427951, 11.132673], [3.854567, 1.218014, 13.08893], [2.542701, 4.8639, 7.132668], [7.368132, 6.731823, 9.092922], [4.886758, 3.837714, 7.163299], [3.495683, 3.688839, 9.082115], [1.115607, 0.899908, 7.117545], [5.823117, 2.747527, 9.084506], [4.64223, 6.243226, 7.141782], [1.929154, -0.293826, 9.103702], [6.866408, 5.404357, 7.131683], [5.46125, 5.17712, 9.115367], [3.000757, 2.363435, 7.080499], [1.581506, 2.163934, 9.101665], [5.271715, 1.474275, 7.089493], [3.851928, 1.226603, 9.07114]]}, "relaxed_by_dft_angstrom": {"symbols": ["Co", "Co", "Co", "Co", "Co", "Co", "Co", "Co", "Co", "Co", "Co", "Co", "Co", "Co", "Co", "Co", "Co", "Co", "Co", "Co", "Co", "Co", "Co", "Co", "Co", "Co", "Co", "Co", "Co", "Co", "Co", "Co", "Co", "Co", "Co", "Co", "Co", "Co", "Cu", "Co", "Co", "Co", "Co", "Co", "Co", "Co", "Co", "Co", "Co", "Co", "Co", "Co", "Co", "Co", "Co", "Co", "Co", "Co", "Co", "Co", "Co", "Co", "Co", "Co", "Co", "Co", "Co", "Co", "Co", "Co", "Co", "Co", "Co", "Co", "Co", "Co", "Co", "Co", "Co", "Co", "Co", "Co", "Co", "Co"], "cell": [[6.178, 2.140122, 0.0], [1.2356, 6.420366, 0.0], [1.2356, -3.56687, 24.167073]], "positions": [[3.075579, 3.20451, 21.192127], [8.066884, 4.712159, 19.222581], [3.069883, -1.088649, 21.153166], [1.803887, -1.757848, 19.187802], [4.266645, 1.057792, 21.185065], [3.041669, 0.320166, 19.161047], [5.537435, 3.165423, 21.184349], [4.302656, 2.476977, 19.21083], [5.523907, -1.096465, 21.185338], [5.553338, 4.511963, 19.200583], [6.749601, 1.036272, 21.169385], [5.416584, 0.337444, 19.213724], [7.993896, 3.198372, 21.156096], [6.807178, 2.469845, 19.161931], [0.570866, 0.335324, 1.01771], [7.99541, 4.609774, 23.198419], [1.802215, 2.468269, 1.014926], [1.813146, -1.805652, 23.198628], [3.045871, 4.604254, 1.017684], [3.046047, 0.325759, 23.20539], [4.286155, 6.74773, 1.021325], [4.285281, 2.470791, 23.218385], [4.281091, 2.46901, 1.000718], [4.278239, -1.811141, 23.205909], [5.520009, 4.61394, 0.967887], [5.518113, 0.334533, 23.194618], [6.754387, 6.745533, 1.006964], [6.759754, 2.475276, 23.200367], [0.518371, 0.243111, 5.020703], [5.507092, 1.729633, 3.013421], [1.78161, 2.46696, 5.033771], [0.57992, 1.74791, 3.049288], [3.120799, 4.538542, 4.978545], [1.819396, 3.913234, 3.041115], [2.986922, 0.436123, 4.997311], [3.038696, 6.039484, 3.031338], [4.306187, 2.470409, 4.991232], [3.046458, 1.783974, 3.015291], [5.535146, 4.664061, 5.057111], [4.316069, 3.899533, 2.994731], [6.763942, 6.737473, 5.040882], [5.505535, 6.045072, 3.03138], [1.396984, -1.654128, 15.117808], [6.239063, 0.27587, 17.099308], [4.910951, 3.875585, 15.137198], [3.498974, 3.619895, 17.142913], [7.180465, 2.918615, 15.105192], [5.731209, 2.749421, 17.110689], [3.299856, -0.091172, 15.113253], [1.894749, -0.330646, 17.086346], [6.847056, 5.389836, 15.116634], [4.178522, -1.124866, 17.080421], [2.951229, 2.335434, 15.144451], [7.648367, 4.1789, 17.072831], [5.257358, 1.398646, 15.145639], [3.856566, 1.227875, 17.130852], [2.614178, 4.779717, 11.121942], [6.14385, 0.30333, 13.095376], [4.905115, 3.862348, 11.127748], [3.494033, 3.655578, 13.087781], [7.200517, 2.951437, 11.126236], [5.786096, 2.744604, 13.089155], [3.326528, -0.107822, 11.126048], [1.908551, -0.316768, 13.078544], [6.856426, 5.391449, 11.141862], [5.434867, 5.187305, 13.093761], [2.973784, 2.3323, 11.128761], [1.558335, 2.127182, 13.099803], [5.260005, 1.421213, 11.128267], [3.852318, 1.218716, 13.091088], [2.518854, 4.835485, 7.136829], [7.359428, 6.716186, 9.10611], [4.879261, 3.808008, 7.142033], [3.490833, 3.674923, 9.078065], [1.113447, 0.870206, 7.127211], [5.81438, 2.735029, 9.077816], [4.614461, 6.201168, 7.128341], [1.921944, -0.311046, 9.100535], [6.854394, 5.376569, 7.122999], [5.454248, 5.166599, 9.117297], [2.995836, 2.332681, 7.058481], [1.579371, 2.15331, 9.094973], [5.254853, 1.445834, 7.094695], [3.843877, 1.211338, 9.063916]]}}], "run_times": ["r²SCAN lattice constants in the DFT code (2 atoms): 114 s on 16 vCPUs (AMD EPYC).", "r²SCAN equation of state in the DFT code (2 atoms): 35 s on 16 vCPUs (AMD EPYC).", "vibrations with the learned potential PET-OMat (96 atoms): 72 s on 16 vCPUs (AMD EPYC).", "search for sites, and vibrations, with the learned potential PET-OMat, 4 runs (80 to 96 atoms): 75 to 206 s each on 16 vCPUs (AMD EPYC, Intel Xeon).", "r²SCAN relaxation, 13 runs (80 to 96 atoms): 153 to 2,909 s each on 60 vCPUs (AMD EPYC, Intel Xeon).", "search for the boundary's structure with the learned potential PET-OMat, 3 runs (80 to 96 atoms): 78 to 117 s each on 16 vCPUs (Intel Xeon).", "r²SCAN relaxation (84 atoms): 2,105 s on 16 vCPUs (Intel Xeon)."]}